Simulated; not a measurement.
{"series": "an impurity on one Hf site of amorphous HfO₂ (at atom Hf21) in a stack of amorphous HfO₂ on amorphous SiO₂, by its element", "what_changes": "its element", "about": "These values are gathered from the members' own records, and the series may have further members that aren't given here. A pair of members is compared in the methods that have both. The methods disagree on it if two put it in opposite orders, each by more than any stated margin, and it's otherwise too close to tell if one is within that margin. Signs are counted likewise. A percentage is null where the mean size is within the margin. Agreement between methods doesn't show that they're right.", "quantities": [{"quantity": "the level 0/−1, in eV over the valence edge of amorphous HfO₂", "methods_and_checks": ["Plane-wave PAW DFT, with waves that fade out about a cutoff of 510 eV and end at 561, the one k-point (¼, ¼, ¼) and 0.01 eV of Gaussian smearing. The meta-GGA r²SCAN and the screened hybrid HSE06 each relaxed all the atoms, at a fixed lattice. Each cell is a periodic stack of 200 to 350 atoms or so, and a charge's images are corrected for in a model of layered dielectrics. Each charge has the lowest form that a search found near that site with the charge kept at the defect. Where a level lies outside the stack's gap, one of its charges is only metastable, and may lie several eV over a form that gives its carrier to the bands. A layer's band edges are calculated apart, in the same functional on a k-mesh, and lined up by the potential at its inner atoms. They are the bulk material's, and lack a thin layer's confinement, though a monolayer's are those of the lone sheet. A crystal's have r²SCAN's shift from spin–orbit coupling, which nothing else has, and a glass's lie in the tails of its bands. Against 10 measured levels of dangling bonds at Si and SiC under SiO₂, HSE06 was 0.58 eV off on average (28% of the gap). That failed our check, as it did no better between like cases than predicting no change. On Si its +1/0 levels were on average 0.31 eV too low (28%), and its 0/−1 levels 0.13 eV too high (12%). On SiC those of a C adatom over a second-layer C, which may not be the measured centre, were 2.01 eV too high (62%). Against 46 measured levels of main-group defects in bulk crystals, placed in the middle of such stacks' channels, HSE06 gave a value for 43, and was 0.13 eV off on average (7% of the gap). That missed our marks, but beat predicting no change between like cases. Against 24 measured levels of transition metals placed likewise, HSE06 was 0.18 eV off on average (13% of the gap). That passed our check. Against 9 measured levels in insulators, which are less surely assigned, HSE06 gave a value for 7, and was 0.54 eV off on average (8% of the insulator's calculated gap), mostly too low. That missed our marks, but beat predicting no change between like cases. Against 36 measured valence offsets at insulators, HSE06 was 0.73 eV off on average (36% of their size), mostly too low. That missed our marks, but beat predicting no change between like cases. HSE06's isotropic hyperfine couplings were a median of 22% from 9 measured ones. That missed our marks, but beat predicting no change between like cases."], "members": [{"member": "Al in place of Hf, 0.2 Å into the amorphous HfO₂ from interface 2, amorphous HfO₂ over amorphous SiO₂ (at Hf21, which was bonded to seven O)", "note": "In HSE06's charge 0 and −1 the atoms that have moved or rebonded reach nearly or right across the cell, so that form may need its own periodic images. ", "HSE06": 0.81, "HISS": 1.16, "TASK": 0.11}, {"member": "C in place of Hf, 0.1 Å into the amorphous SiO₂ from interface 2, amorphous HfO₂ over amorphous SiO₂ (at Hf21, which was bonded to seven O)", "note": "In HSE06 these two charges are never the lowest together. In HSE06 these atoms have left their sites in the clean stack, by up to 2.9 Å: in charge +2, O85, O169, O208 and O216; in charge +1 and 0, C226, O85 and O169; in charge −1 and −2, C226 and O187; in charge −3 and −4, C226. The energies and levels of such a charge include that rearrangement. In charge −3 the atoms ended in different forms in HSE06 and r²SCAN, so part of their difference is one of structure. In HSE06's charge +2, 0 and −2 the stack has rebonded well beyond the defect, and an atom over 5 Å away has moved by over 1 Å. Its energy and levels include that rearrangement. In HSE06's charge +2 the stack's own anions have bonded to each other (O170–O214), which takes two holes. A level that makes such a bond may be the stack's own, and the search reaches it beside only some defects. In HSE06's charge +2, 0, −1, −2, −3 and −4 the atoms that have moved or rebonded reach nearly or right across the cell, so that form may need its own periodic images. ", "HSE06": 4.68, "HISS": 5.27, "TASK": 4.44, "r²SCAN": 3.92}, {"member": "Ge in place of Hf, 0.1 Å into the amorphous HfO₂ from interface 2, amorphous HfO₂ over amorphous SiO₂ (at Hf21, which was bonded to seven O)", "note": "In HSE06 these two charges are never the lowest together. In HSE06 these atoms have left their sites in the clean stack, by up to 2.3 Å: in charge +2, O187; in charge −2, Ge226. The energies and levels of such a charge include that rearrangement. In HSE06's charge +2 the stack's own anions have bonded to each other (O187–O203), which takes two holes. A level that makes such a bond may be the stack's own, and the search reaches it beside only some defects. In HSE06's charge +1 and −2 the atoms that have moved or rebonded reach nearly or right across the cell, so that form may need its own periodic images. ", "HSE06": 3.61, "HISS": 4.3, "TASK": 3.22, "r²SCAN": 2.7}, {"member": "Mg in place of Hf, 0.2 Å into the amorphous SiO₂ from interface 2, amorphous HfO₂ over amorphous SiO₂ (at Hf21, which was bonded to seven O)", "note": "In HSE06 these two charges are never the lowest together. In HSE06 these atoms have left their sites in the clean stack, by up to 1.6 Å: in charge 0, O187. The energies and levels of such a charge include that rearrangement. In HSE06's charge 0 the stack's own anions have bonded to each other (O187–O203), which takes two holes. A level that makes such a bond may be the stack's own, and the search reaches it beside only some defects. In HSE06's charge 0 and −2 the atoms that have moved or rebonded reach nearly or right across the cell, so that form may need its own periodic images. ", "HSE06": 2.05, "HISS": 2.64, "TASK": 0.87, "r²SCAN": 0.86}, {"member": "Nb in place of Hf, 0.2 Å into the amorphous HfO₂ from interface 2, amorphous HfO₂ over amorphous SiO₂ (at Hf21, which was bonded to seven O)", "note": "In HSE06 these atoms have left their sites in the clean stack, by up to 1.8 Å: in charge −3 and −4, O170. The energies and levels of such a charge include that rearrangement. In charge −2 the atoms ended in different forms in HSE06 and r²SCAN, so part of their difference is one of structure. In HSE06's charge −3 and −4 the stack has rebonded well beyond the defect, and an atom over 5 Å away has moved by over 1 Å. Its energy and levels include that rearrangement. A cell of twice the area moves HSE06's energy of charge −2 by +0.20 eV, so the values aren't converged to better than that. In HSE06's charge −1, −3 and −4 the atoms that have moved or rebonded reach nearly or right across the cell, so that form may need its own periodic images. ", "HSE06": 4.1, "HISS": 4.75, "TASK": 4.15, "r²SCAN": 3.36}, {"member": "Sc in place of Hf, 0.0 Å into the amorphous HfO₂ from interface 2, amorphous HfO₂ over amorphous SiO₂ (at Hf21, which was bonded to seven O)", "note": "In HSE06 these two charges are never the lowest together. In HSE06's charge +1 the stack's own anions have bonded to each other (O75–O115), which takes two holes. A level that makes such a bond may be the stack's own, and the search reaches it beside only some defects. ", "HSE06": 0.57, "HISS": 0.92, "TASK": -0.19}, {"member": "Si in place of Hf, 0.3 Å into the amorphous HfO₂ from interface 2, amorphous HfO₂ over amorphous SiO₂ (at Hf21, which was bonded to seven O)", "note": "In HSE06 these two charges are never the lowest together. In HSE06's charge +2 the stack's own anions have bonded to each other (O102–O115), which takes two holes. A level that makes such a bond may be the stack's own, and the search reaches it beside only some defects. In HSE06's charge +2, +1, 0 and −1 the atoms that have moved or rebonded reach nearly or right across the cell, so that form may need its own periodic images. ", "HSE06": 5.32, "HISS": 6.06, "TASK": 4.9, "r²SCAN": 4.45}, {"member": "Ta in place of Hf, 0.1 Å into the amorphous HfO₂ from interface 2, amorphous HfO₂ over amorphous SiO₂ (at Hf21, which was bonded to seven O)", "note": "In HSE06 these two charges are never the lowest together. In HSE06 these atoms have left their sites in the clean stack, by up to 3.6 Å: in charge +1, 0 and −1, O216; in charge −2 and −3, O170; in charge −4, O170 and O187. The energies and levels of such a charge include that rearrangement. In HSE06's charge −2, −3 and −4 the stack has rebonded well beyond the defect, and an atom over 5 Å away has moved by over 1 Å. Its energy and levels include that rearrangement. In HSE06's charge −2, −3 and −4 the atoms that have moved or rebonded reach nearly or right across the cell, so that form may need its own periodic images. ", "HSE06": 3.96, "HISS": 4.81, "TASK": 3.81, "r²SCAN": 3.2}, {"member": "Ti in place of Hf, 0.4 Å into the amorphous HfO₂ from interface 2, amorphous HfO₂ over amorphous SiO₂ (at Hf21, which was bonded to seven O)", "note": "In HSE06 these atoms have left their sites in the clean stack, by up to 1.9 Å: in charge −3 and −4, O170. The energies and levels of such a charge include that rearrangement. In HSE06's charge −3 and −4 the stack has rebonded well beyond the defect, and an atom over 5 Å away has moved by over 1 Å. Its energy and levels include that rearrangement. In HSE06's charge −1, −3 and −4 the atoms that have moved or rebonded reach nearly or right across the cell, so that form may need its own periodic images. ", "HSE06": 3.2, "HISS": 3.38, "TASK": 3.09, "r²SCAN": 2.7}, {"member": "W in place of Hf, 0.3 Å into the amorphous HfO₂ from interface 2, amorphous HfO₂ over amorphous SiO₂ (at Hf21, which was bonded to seven O)", "note": "In HSE06 these atoms have left their sites in the clean stack, by up to 1.8 Å: in charge −2, −3 and −4, O170. The energies and levels of such a charge include that rearrangement. In charge +2 the atoms ended in different forms in HSE06 and r²SCAN, so part of their difference is one of structure. In HSE06's charge −2, −3 and −4 the stack has rebonded well beyond the defect, and an atom over 5 Å away has moved by over 1 Å. Its energy and levels include that rearrangement. In a cell of twice the area, charge +1 relaxed to other bonds, which is part of its change there. In HSE06's charge +2, −2, −3 and −4 the atoms that have moved or rebonded reach nearly or right across the cell, so that form may need its own periodic images. ", "HSE06": 4.06, "HISS": 4.66, "TASK": 4.16, "r²SCAN": 3.33}], "agreement": {"margin": 0.05, "HISS against HSE06": {"on_each_member's_sign": {"agree": 10, "disagree": 0}, "on_each_pair's_order": {"agree": 42, "disagree": 2, "too_close_to_tell": 1}, "mean_difference": 0.559, "mean_absolute_difference_as_percent_of_the_mean_size": 17.3, "mean_absolute_difference_in_changes_between_members_as_percent_of_their_mean_size": 12.8}, "TASK against HSE06": {"on_each_member's_sign": {"agree": 9, "disagree": 1}, "on_each_pair's_order": {"agree": 44, "disagree": 0, "too_close_to_tell": 1}, "mean_difference": -0.38, "mean_absolute_difference_as_percent_of_the_mean_size": 12.7, "mean_absolute_difference_in_changes_between_members_as_percent_of_their_mean_size": 25.4}, "r²SCAN against HSE06": {"on_each_member's_sign": {"agree": 8, "disagree": 0}, "on_each_pair's_order": {"agree": 26, "disagree": 0, "too_close_to_tell": 2}, "mean_difference": -0.807, "mean_absolute_difference_as_percent_of_the_mean_size": 20.9, "mean_absolute_difference_in_changes_between_members_as_percent_of_their_mean_size": 19.2}}}, {"quantity": "the formation energy of charge 0, in eV, with atoms exchanged with their elements", "methods_and_checks": ["Plane-wave PAW DFT, with waves that fade out about a cutoff of 510 eV and end at 561, the one k-point (¼, ¼, ¼) and 0.01 eV of Gaussian smearing. The meta-GGA r²SCAN and the screened hybrid HSE06 each relaxed all the atoms, at a fixed lattice. Each cell is a periodic stack of 200 to 350 atoms or so, and a charge's images are corrected for in a model of layered dielectrics. Each charge has the lowest form that a search found near that site with the charge kept at the defect. Where a level lies outside the stack's gap, one of its charges is only metastable, and may lie several eV over a form that gives its carrier to the bands. A layer's band edges are calculated apart, in the same functional on a k-mesh, and lined up by the potential at its inner atoms. They are the bulk material's, and lack a thin layer's confinement, though a monolayer's are those of the lone sheet. A crystal's have r²SCAN's shift from spin–orbit coupling, which nothing else has, and a glass's lie in the tails of its bands. Against 10 measured levels of dangling bonds at Si and SiC under SiO₂, HSE06 was 0.58 eV off on average (28% of the gap). That failed our check, as it did no better between like cases than predicting no change. On Si its +1/0 levels were on average 0.31 eV too low (28%), and its 0/−1 levels 0.13 eV too high (12%). On SiC those of a C adatom over a second-layer C, which may not be the measured centre, were 2.01 eV too high (62%). Against 46 measured levels of main-group defects in bulk crystals, placed in the middle of such stacks' channels, HSE06 gave a value for 43, and was 0.13 eV off on average (7% of the gap). That missed our marks, but beat predicting no change between like cases. Against 24 measured levels of transition metals placed likewise, HSE06 was 0.18 eV off on average (13% of the gap). That passed our check. Against 9 measured levels in insulators, which are less surely assigned, HSE06 gave a value for 7, and was 0.54 eV off on average (8% of the insulator's calculated gap), mostly too low. That missed our marks, but beat predicting no change between like cases. Against 36 measured valence offsets at insulators, HSE06 was 0.73 eV off on average (36% of their size), mostly too low. That missed our marks, but beat predicting no change between like cases. HSE06's isotropic hyperfine couplings were a median of 22% from 9 measured ones. That missed our marks, but beat predicting no change between like cases."], "members": [{"member": "Al in place of Hf, 0.2 Å into the amorphous HfO₂ from interface 2, amorphous HfO₂ over amorphous SiO₂ (at Hf21, which was bonded to seven O)", "note": "In HSE06's charge 0 and −1 the atoms that have moved or rebonded reach nearly or right across the cell, so that form may need its own periodic images. ", "HSE06": 4.26, "HISS": 4.56}, {"member": "C in place of Hf, 0.1 Å into the amorphous SiO₂ from interface 2, amorphous HfO₂ over amorphous SiO₂ (at Hf21, which was bonded to seven O)", "note": "In HSE06 these atoms have left their sites in the clean stack, by up to 2.9 Å: in charge +2, O85, O169, O208 and O216; in charge +1 and 0, C226, O85 and O169; in charge −1 and −2, C226 and O187; in charge −3 and −4, C226. The energies and levels of such a charge include that rearrangement. In charge −3 the atoms ended in different forms in HSE06 and r²SCAN, so part of their difference is one of structure. In HSE06's charge +2, 0 and −2 the stack has rebonded well beyond the defect, and an atom over 5 Å away has moved by over 1 Å. Its energy and levels include that rearrangement. In HSE06's charge +2 the stack's own anions have bonded to each other (O170–O214), which takes two holes. A level that makes such a bond may be the stack's own, and the search reaches it beside only some defects. In HSE06's charge +2, 0, −1, −2, −3 and −4 the atoms that have moved or rebonded reach nearly or right across the cell, so that form may need its own periodic images. ", "HSE06": 7.75, "HISS": 8.33, "r²SCAN": 8.13}, {"member": "Ge in place of Hf, 0.1 Å into the amorphous HfO₂ from interface 2, amorphous HfO₂ over amorphous SiO₂ (at Hf21, which was bonded to seven O)", "note": "In HSE06 these atoms have left their sites in the clean stack, by up to 2.3 Å: in charge +2, O187; in charge −2, Ge226. The energies and levels of such a charge include that rearrangement. In HSE06's charge +2 the stack's own anions have bonded to each other (O187–O203), which takes two holes. A level that makes such a bond may be the stack's own, and the search reaches it beside only some defects. In HSE06's charge +1 and −2 the atoms that have moved or rebonded reach nearly or right across the cell, so that form may need its own periodic images. ", "HSE06": 6.45, "HISS": 6.85, "r²SCAN": 6.61}, {"member": "Mg in place of Hf, 0.2 Å into the amorphous SiO₂ from interface 2, amorphous HfO₂ over amorphous SiO₂ (at Hf21, which was bonded to seven O)", "note": "In HSE06 these atoms have left their sites in the clean stack, by up to 1.6 Å: in charge 0, O187. The energies and levels of such a charge include that rearrangement. In HSE06's charge 0 the stack's own anions have bonded to each other (O187–O203), which takes two holes. A level that makes such a bond may be the stack's own, and the search reaches it beside only some defects. In HSE06's charge 0 and −2 the atoms that have moved or rebonded reach nearly or right across the cell, so that form may need its own periodic images. ", "HSE06": 5.92, "HISS": 6.22, "r²SCAN": 6.11}, {"member": "Nb in place of Hf, 0.2 Å into the amorphous HfO₂ from interface 2, amorphous HfO₂ over amorphous SiO₂ (at Hf21, which was bonded to seven O)", "note": "In HSE06 these atoms have left their sites in the clean stack, by up to 1.8 Å: in charge −3 and −4, O170. The energies and levels of such a charge include that rearrangement. In charge −2 the atoms ended in different forms in HSE06 and r²SCAN, so part of their difference is one of structure. In HSE06's charge −3 and −4 the stack has rebonded well beyond the defect, and an atom over 5 Å away has moved by over 1 Å. Its energy and levels include that rearrangement. A cell of twice the area moves HSE06's energy of charge −2 by +0.20 eV, so the values aren't converged to better than that. In HSE06's charge −1, −3 and −4 the atoms that have moved or rebonded reach nearly or right across the cell, so that form may need its own periodic images. ", "HSE06": 3.18, "HISS": 3.01, "r²SCAN": 3.32}, {"member": "Sc in place of Hf, 0.0 Å into the amorphous HfO₂ from interface 2, amorphous HfO₂ over amorphous SiO₂ (at Hf21, which was bonded to seven O)", "note": "In HSE06's charge +1 the stack's own anions have bonded to each other (O75–O115), which takes two holes. A level that makes such a bond may be the stack's own, and the search reaches it beside only some defects. ", "HSE06": 2.49, "HISS": 2.71}, {"member": "Si in place of Hf, 0.3 Å into the amorphous HfO₂ from interface 2, amorphous HfO₂ over amorphous SiO₂ (at Hf21, which was bonded to seven O)", "note": "In HSE06's charge +2 the stack's own anions have bonded to each other (O102–O115), which takes two holes. A level that makes such a bond may be the stack's own, and the search reaches it beside only some defects. In HSE06's charge +2, +1, 0 and −1 the atoms that have moved or rebonded reach nearly or right across the cell, so that form may need its own periodic images. ", "HSE06": 2.97, "HISS": 3.12, "r²SCAN": 3.12}, {"member": "Ta in place of Hf, 0.1 Å into the amorphous HfO₂ from interface 2, amorphous HfO₂ over amorphous SiO₂ (at Hf21, which was bonded to seven O)", "note": "In HSE06 these atoms have left their sites in the clean stack, by up to 3.6 Å: in charge +1, 0 and −1, O216; in charge −2 and −3, O170; in charge −4, O170 and O187. The energies and levels of such a charge include that rearrangement. In HSE06's charge −2, −3 and −4 the stack has rebonded well beyond the defect, and an atom over 5 Å away has moved by over 1 Å. Its energy and levels include that rearrangement. In HSE06's charge −2, −3 and −4 the atoms that have moved or rebonded reach nearly or right across the cell, so that form may need its own periodic images. ", "HSE06": 3.23, "HISS": 3.17, "r²SCAN": 3.31}, {"member": "Ti in place of Hf, 0.4 Å into the amorphous HfO₂ from interface 2, amorphous HfO₂ over amorphous SiO₂ (at Hf21, which was bonded to seven O)", "note": "In HSE06 these atoms have left their sites in the clean stack, by up to 1.9 Å: in charge −3 and −4, O170. The energies and levels of such a charge include that rearrangement. In HSE06's charge −3 and −4 the stack has rebonded well beyond the defect, and an atom over 5 Å away has moved by over 1 Å. Its energy and levels include that rearrangement. In HSE06's charge −1, −3 and −4 the atoms that have moved or rebonded reach nearly or right across the cell, so that form may need its own periodic images. ", "HSE06": 1.55, "HISS": 1.59, "r²SCAN": 1.68}, {"member": "W in place of Hf, 0.3 Å into the amorphous HfO₂ from interface 2, amorphous HfO₂ over amorphous SiO₂ (at Hf21, which was bonded to seven O)", "note": "In HSE06 these atoms have left their sites in the clean stack, by up to 1.8 Å: in charge −2, −3 and −4, O170. The energies and levels of such a charge include that rearrangement. In charge +2 the atoms ended in different forms in HSE06 and r²SCAN, so part of their difference is one of structure. In HSE06's charge −2, −3 and −4 the stack has rebonded well beyond the defect, and an atom over 5 Å away has moved by over 1 Å. Its energy and levels include that rearrangement. In a cell of twice the area, charge +1 relaxed to other bonds, which is part of its change there. In HSE06's charge +2, −2, −3 and −4 the atoms that have moved or rebonded reach nearly or right across the cell, so that form may need its own periodic images. ", "HSE06": 6.24, "HISS": 6.23, "r²SCAN": 6.28}], "agreement": {"margin": 0.05, "all methods": {"on_each_member's_sign": {"agree": 10, "disagree": 0}, "on_each_pair's_order": {"agree": 41, "disagree": 1, "too_close_to_tell": 3}}, "HISS against HSE06": {"on_each_member's_sign": {"agree": 10, "disagree": 0}, "on_each_pair's_order": {"agree": 41, "disagree": 1, "too_close_to_tell": 3}, "mean_difference": 0.175, "mean_absolute_difference_as_percent_of_the_mean_size": 5.1, "mean_absolute_difference_in_changes_between_members_as_percent_of_their_mean_size": 11.3}, "r²SCAN against HSE06": {"on_each_member's_sign": {"agree": 8, "disagree": 0}, "on_each_pair's_order": {"agree": 27, "disagree": 0, "too_close_to_tell": 1}, "mean_difference": 0.159, "mean_absolute_difference_as_percent_of_the_mean_size": 3.4, "mean_absolute_difference_in_changes_between_members_as_percent_of_their_mean_size": 4.2}}}, {"quantity": "the formation energy of charge −1, in eV, with atoms exchanged with their elements and the Fermi level at the valence edge of amorphous HfO₂", "methods_and_checks": ["Plane-wave PAW DFT, with waves that fade out about a cutoff of 510 eV and end at 561, the one k-point (¼, ¼, ¼) and 0.01 eV of Gaussian smearing. The meta-GGA r²SCAN and the screened hybrid HSE06 each relaxed all the atoms, at a fixed lattice. Each cell is a periodic stack of 200 to 350 atoms or so, and a charge's images are corrected for in a model of layered dielectrics. Each charge has the lowest form that a search found near that site with the charge kept at the defect. Where a level lies outside the stack's gap, one of its charges is only metastable, and may lie several eV over a form that gives its carrier to the bands. A layer's band edges are calculated apart, in the same functional on a k-mesh, and lined up by the potential at its inner atoms. They are the bulk material's, and lack a thin layer's confinement, though a monolayer's are those of the lone sheet. A crystal's have r²SCAN's shift from spin–orbit coupling, which nothing else has, and a glass's lie in the tails of its bands. Against 10 measured levels of dangling bonds at Si and SiC under SiO₂, HSE06 was 0.58 eV off on average (28% of the gap). That failed our check, as it did no better between like cases than predicting no change. On Si its +1/0 levels were on average 0.31 eV too low (28%), and its 0/−1 levels 0.13 eV too high (12%). On SiC those of a C adatom over a second-layer C, which may not be the measured centre, were 2.01 eV too high (62%). Against 46 measured levels of main-group defects in bulk crystals, placed in the middle of such stacks' channels, HSE06 gave a value for 43, and was 0.13 eV off on average (7% of the gap). That missed our marks, but beat predicting no change between like cases. Against 24 measured levels of transition metals placed likewise, HSE06 was 0.18 eV off on average (13% of the gap). That passed our check. Against 9 measured levels in insulators, which are less surely assigned, HSE06 gave a value for 7, and was 0.54 eV off on average (8% of the insulator's calculated gap), mostly too low. That missed our marks, but beat predicting no change between like cases. Against 36 measured valence offsets at insulators, HSE06 was 0.73 eV off on average (36% of their size), mostly too low. That missed our marks, but beat predicting no change between like cases. HSE06's isotropic hyperfine couplings were a median of 22% from 9 measured ones. That missed our marks, but beat predicting no change between like cases."], "members": [{"member": "Al in place of Hf, 0.2 Å into the amorphous HfO₂ from interface 2, amorphous HfO₂ over amorphous SiO₂ (at Hf21, which was bonded to seven O)", "note": "In HSE06's charge 0 and −1 the atoms that have moved or rebonded reach nearly or right across the cell, so that form may need its own periodic images. ", "HSE06": 5.07, "HISS": 5.73, "r²SCAN": 4.33}, {"member": "C in place of Hf, 0.1 Å into the amorphous SiO₂ from interface 2, amorphous HfO₂ over amorphous SiO₂ (at Hf21, which was bonded to seven O)", "note": "In HSE06 these atoms have left their sites in the clean stack, by up to 2.9 Å: in charge +2, O85, O169, O208 and O216; in charge +1 and 0, C226, O85 and O169; in charge −1 and −2, C226 and O187; in charge −3 and −4, C226. The energies and levels of such a charge include that rearrangement. In charge −3 the atoms ended in different forms in HSE06 and r²SCAN, so part of their difference is one of structure. In HSE06's charge +2, 0 and −2 the stack has rebonded well beyond the defect, and an atom over 5 Å away has moved by over 1 Å. Its energy and levels include that rearrangement. In HSE06's charge +2 the stack's own anions have bonded to each other (O170–O214), which takes two holes. A level that makes such a bond may be the stack's own, and the search reaches it beside only some defects. In HSE06's charge +2, 0, −1, −2, −3 and −4 the atoms that have moved or rebonded reach nearly or right across the cell, so that form may need its own periodic images. ", "HSE06": 12.42, "HISS": 13.6, "r²SCAN": 12.04}, {"member": "Ge in place of Hf, 0.1 Å into the amorphous HfO₂ from interface 2, amorphous HfO₂ over amorphous SiO₂ (at Hf21, which was bonded to seven O)", "note": "In HSE06 these atoms have left their sites in the clean stack, by up to 2.3 Å: in charge +2, O187; in charge −2, Ge226. The energies and levels of such a charge include that rearrangement. In HSE06's charge +2 the stack's own anions have bonded to each other (O187–O203), which takes two holes. A level that makes such a bond may be the stack's own, and the search reaches it beside only some defects. In HSE06's charge +1 and −2 the atoms that have moved or rebonded reach nearly or right across the cell, so that form may need its own periodic images. ", "HSE06": 10.06, "HISS": 11.15, "r²SCAN": 9.31}, {"member": "La in place of Hf, 0.4 Å into the amorphous SiO₂ from interface 2, amorphous HfO₂ over amorphous SiO₂ (at Hf21, which was bonded to seven O)", "HSE06": 3.08, "HISS": 3.73, "r²SCAN": 2.24}, {"member": "Mg in place of Hf, 0.2 Å into the amorphous SiO₂ from interface 2, amorphous HfO₂ over amorphous SiO₂ (at Hf21, which was bonded to seven O)", "note": "In HSE06 these atoms have left their sites in the clean stack, by up to 1.6 Å: in charge 0, O187. The energies and levels of such a charge include that rearrangement. In HSE06's charge 0 the stack's own anions have bonded to each other (O187–O203), which takes two holes. A level that makes such a bond may be the stack's own, and the search reaches it beside only some defects. In HSE06's charge 0 and −2 the atoms that have moved or rebonded reach nearly or right across the cell, so that form may need its own periodic images. ", "HSE06": 7.97, "HISS": 8.86, "r²SCAN": 6.96}, {"member": "Nb in place of Hf, 0.2 Å into the amorphous HfO₂ from interface 2, amorphous HfO₂ over amorphous SiO₂ (at Hf21, which was bonded to seven O)", "note": "In HSE06 these atoms have left their sites in the clean stack, by up to 1.8 Å: in charge −3 and −4, O170. The energies and levels of such a charge include that rearrangement. In charge −2 the atoms ended in different forms in HSE06 and r²SCAN, so part of their difference is one of structure. In HSE06's charge −3 and −4 the stack has rebonded well beyond the defect, and an atom over 5 Å away has moved by over 1 Å. Its energy and levels include that rearrangement. A cell of twice the area moves HSE06's energy of charge −2 by +0.20 eV, so the values aren't converged to better than that. In HSE06's charge −1, −3 and −4 the atoms that have moved or rebonded reach nearly or right across the cell, so that form may need its own periodic images. ", "HSE06": 7.28, "HISS": 7.76, "r²SCAN": 6.69}, {"member": "Sc in place of Hf, 0.0 Å into the amorphous HfO₂ from interface 2, amorphous HfO₂ over amorphous SiO₂ (at Hf21, which was bonded to seven O)", "note": "In HSE06's charge +1 the stack's own anions have bonded to each other (O75–O115), which takes two holes. A level that makes such a bond may be the stack's own, and the search reaches it beside only some defects. ", "HSE06": 3.06, "HISS": 3.63, "r²SCAN": 2.36}, {"member": "Si in place of Hf, 0.3 Å into the amorphous HfO₂ from interface 2, amorphous HfO₂ over amorphous SiO₂ (at Hf21, which was bonded to seven O)", "note": "In HSE06's charge +2 the stack's own anions have bonded to each other (O102–O115), which takes two holes. A level that makes such a bond may be the stack's own, and the search reaches it beside only some defects. In HSE06's charge +2, +1, 0 and −1 the atoms that have moved or rebonded reach nearly or right across the cell, so that form may need its own periodic images. ", "HSE06": 8.29, "HISS": 9.18, "r²SCAN": 7.57}, {"member": "Ta in place of Hf, 0.1 Å into the amorphous HfO₂ from interface 2, amorphous HfO₂ over amorphous SiO₂ (at Hf21, which was bonded to seven O)", "note": "In HSE06 these atoms have left their sites in the clean stack, by up to 3.6 Å: in charge +1, 0 and −1, O216; in charge −2 and −3, O170; in charge −4, O170 and O187. The energies and levels of such a charge include that rearrangement. In HSE06's charge −2, −3 and −4 the stack has rebonded well beyond the defect, and an atom over 5 Å away has moved by over 1 Å. Its energy and levels include that rearrangement. In HSE06's charge −2, −3 and −4 the atoms that have moved or rebonded reach nearly or right across the cell, so that form may need its own periodic images. ", "HSE06": 7.19, "HISS": 7.99, "r²SCAN": 6.5}, {"member": "Ti in place of Hf, 0.4 Å into the amorphous HfO₂ from interface 2, amorphous HfO₂ over amorphous SiO₂ (at Hf21, which was bonded to seven O)", "note": "In HSE06 these atoms have left their sites in the clean stack, by up to 1.9 Å: in charge −3 and −4, O170. The energies and levels of such a charge include that rearrangement. In HSE06's charge −3 and −4 the stack has rebonded well beyond the defect, and an atom over 5 Å away has moved by over 1 Å. Its energy and levels include that rearrangement. In HSE06's charge −1, −3 and −4 the atoms that have moved or rebonded reach nearly or right across the cell, so that form may need its own periodic images. ", "HSE06": 4.75, "HISS": 4.98, "r²SCAN": 4.38}, {"member": "W in place of Hf, 0.3 Å into the amorphous HfO₂ from interface 2, amorphous HfO₂ over amorphous SiO₂ (at Hf21, which was bonded to seven O)", "note": "In HSE06 these atoms have left their sites in the clean stack, by up to 1.8 Å: in charge −2, −3 and −4, O170. The energies and levels of such a charge include that rearrangement. In charge +2 the atoms ended in different forms in HSE06 and r²SCAN, so part of their difference is one of structure. In HSE06's charge −2, −3 and −4 the stack has rebonded well beyond the defect, and an atom over 5 Å away has moved by over 1 Å. Its energy and levels include that rearrangement. In a cell of twice the area, charge +1 relaxed to other bonds, which is part of its change there. In HSE06's charge +2, −2, −3 and −4 the atoms that have moved or rebonded reach nearly or right across the cell, so that form may need its own periodic images. ", "HSE06": 10.3, "HISS": 10.89, "r²SCAN": 9.62}, {"member": "Y in place of Hf, 0.1 Å into the amorphous HfO₂ from interface 2, amorphous HfO₂ over amorphous SiO₂ (at Hf21, which was bonded to seven O)", "HSE06": 2.8, "HISS": 3.37, "r²SCAN": 2.01}], "agreement": {"margin": 0.05, "all methods": {"on_each_member's_sign": {"agree": 12, "disagree": 0}, "on_each_pair's_order": {"agree": 62, "disagree": 3, "too_close_to_tell": 1}}, "HISS against HSE06": {"on_each_member's_sign": {"agree": 12, "disagree": 0}, "on_each_pair's_order": {"agree": 63, "disagree": 2, "too_close_to_tell": 1}, "mean_difference": 0.717, "mean_absolute_difference_as_percent_of_the_mean_size": 10.5, "mean_absolute_difference_in_changes_between_members_as_percent_of_their_mean_size": 8.3}, "r²SCAN against HSE06": {"on_each_member's_sign": {"agree": 12, "disagree": 0}, "on_each_pair's_order": {"agree": 64, "disagree": 0, "too_close_to_tell": 2}, "mean_difference": -0.688, "mean_absolute_difference_as_percent_of_the_mean_size": 10.0, "mean_absolute_difference_in_changes_between_members_as_percent_of_their_mean_size": 5.3}}}, {"quantity": "the level +2/+1, in eV over the valence edge of amorphous HfO₂", "methods_and_checks": ["Plane-wave PAW DFT, with waves that fade out about a cutoff of 510 eV and end at 561, the one k-point (¼, ¼, ¼) and 0.01 eV of Gaussian smearing. The meta-GGA r²SCAN and the screened hybrid HSE06 each relaxed all the atoms, at a fixed lattice. Each cell is a periodic stack of 200 to 350 atoms or so, and a charge's images are corrected for in a model of layered dielectrics. Each charge has the lowest form that a search found near that site with the charge kept at the defect. Where a level lies outside the stack's gap, one of its charges is only metastable, and may lie several eV over a form that gives its carrier to the bands. A layer's band edges are calculated apart, in the same functional on a k-mesh, and lined up by the potential at its inner atoms. They are the bulk material's, and lack a thin layer's confinement, though a monolayer's are those of the lone sheet. A crystal's have r²SCAN's shift from spin–orbit coupling, which nothing else has, and a glass's lie in the tails of its bands. Against 10 measured levels of dangling bonds at Si and SiC under SiO₂, HSE06 was 0.58 eV off on average (28% of the gap). That failed our check, as it did no better between like cases than predicting no change. On Si its +1/0 levels were on average 0.31 eV too low (28%), and its 0/−1 levels 0.13 eV too high (12%). On SiC those of a C adatom over a second-layer C, which may not be the measured centre, were 2.01 eV too high (62%). Against 46 measured levels of main-group defects in bulk crystals, placed in the middle of such stacks' channels, HSE06 gave a value for 43, and was 0.13 eV off on average (7% of the gap). That missed our marks, but beat predicting no change between like cases. Against 24 measured levels of transition metals placed likewise, HSE06 was 0.18 eV off on average (13% of the gap). That passed our check. Against 9 measured levels in insulators, which are less surely assigned, HSE06 gave a value for 7, and was 0.54 eV off on average (8% of the insulator's calculated gap), mostly too low. That missed our marks, but beat predicting no change between like cases. Against 36 measured valence offsets at insulators, HSE06 was 0.73 eV off on average (36% of their size), mostly too low. That missed our marks, but beat predicting no change between like cases. HSE06's isotropic hyperfine couplings were a median of 22% from 9 measured ones. That missed our marks, but beat predicting no change between like cases."], "members": [{"member": "C in place of Hf, 0.1 Å into the amorphous SiO₂ from interface 2, amorphous HfO₂ over amorphous SiO₂ (at Hf21, which was bonded to seven O)", "note": "In HSE06 these two charges are never the lowest together. In HSE06 these atoms have left their sites in the clean stack, by up to 2.9 Å: in charge +2, O85, O169, O208 and O216; in charge +1 and 0, C226, O85 and O169; in charge −1 and −2, C226 and O187; in charge −3 and −4, C226. The energies and levels of such a charge include that rearrangement. In charge −3 the atoms ended in different forms in HSE06 and r²SCAN, so part of their difference is one of structure. In HSE06's charge +2, 0 and −2 the stack has rebonded well beyond the defect, and an atom over 5 Å away has moved by over 1 Å. Its energy and levels include that rearrangement. In HSE06's charge +2 the stack's own anions have bonded to each other (O170–O214), which takes two holes. A level that makes such a bond may be the stack's own, and the search reaches it beside only some defects. In HSE06's charge +2, 0, −1, −2, −3 and −4 the atoms that have moved or rebonded reach nearly or right across the cell, so that form may need its own periodic images. ", "HSE06": 1.54, "HISS": 2.21, "TASK": -0.41, "r²SCAN": 0.4}, {"member": "Ge in place of Hf, 0.1 Å into the amorphous HfO₂ from interface 2, amorphous HfO₂ over amorphous SiO₂ (at Hf21, which was bonded to seven O)", "note": "In HSE06 these two charges are never the lowest together. In HSE06 these atoms have left their sites in the clean stack, by up to 2.3 Å: in charge +2, O187; in charge −2, Ge226. The energies and levels of such a charge include that rearrangement. In HSE06's charge +2 the stack's own anions have bonded to each other (O187–O203), which takes two holes. A level that makes such a bond may be the stack's own, and the search reaches it beside only some defects. In HSE06's charge +1 and −2 the atoms that have moved or rebonded reach nearly or right across the cell, so that form may need its own periodic images. ", "HSE06": 1.85, "HISS": 2.43, "TASK": 0.77, "r²SCAN": 0.83}, {"member": "Si in place of Hf, 0.3 Å into the amorphous HfO₂ from interface 2, amorphous HfO₂ over amorphous SiO₂ (at Hf21, which was bonded to seven O)", "note": "In HSE06 these two charges are never the lowest together. In HSE06's charge +2 the stack's own anions have bonded to each other (O102–O115), which takes two holes. A level that makes such a bond may be the stack's own, and the search reaches it beside only some defects. In HSE06's charge +2, +1, 0 and −1 the atoms that have moved or rebonded reach nearly or right across the cell, so that form may need its own periodic images. ", "HSE06": 1.54, "HISS": 2.05, "TASK": 0.52, "r²SCAN": 0.49}, {"member": "W in place of Hf, 0.3 Å into the amorphous HfO₂ from interface 2, amorphous HfO₂ over amorphous SiO₂ (at Hf21, which was bonded to seven O)", "note": "In HSE06 these atoms have left their sites in the clean stack, by up to 1.8 Å: in charge −2, −3 and −4, O170. The energies and levels of such a charge include that rearrangement. In charge +2 the atoms ended in different forms in HSE06 and r²SCAN, so part of their difference is one of structure. In HSE06's charge −2, −3 and −4 the stack has rebonded well beyond the defect, and an atom over 5 Å away has moved by over 1 Å. Its energy and levels include that rearrangement. In a cell of twice the area, charge +1 relaxed to other bonds, which is part of its change there. In HSE06's charge +2, −2, −3 and −4 the atoms that have moved or rebonded reach nearly or right across the cell, so that form may need its own periodic images. ", "HSE06": 2.57, "HISS": 2.87, "TASK": 2.18, "r²SCAN": 1.87}], "agreement": {"margin": 0.05, "HISS against HSE06": {"on_each_member's_sign": {"agree": 4, "disagree": 0}, "on_each_pair's_order": {"agree": 5, "disagree": 0, "too_close_to_tell": 1}, "mean_difference": 0.515, "mean_absolute_difference_as_percent_of_the_mean_size": 27.5, "mean_absolute_difference_in_changes_between_members_as_percent_of_their_mean_size": 34.7}, "TASK against HSE06": {"on_each_member's_sign": {"agree": 3, "disagree": 1}, "on_each_pair's_order": {"agree": 5, "disagree": 0, "too_close_to_tell": 1}, "mean_difference": -1.11, "mean_absolute_difference_as_percent_of_the_mean_size": 59.2, "mean_absolute_difference_in_changes_between_members_as_percent_of_their_mean_size": 139.4}, "r²SCAN against HSE06": {"on_each_member's_sign": {"agree": 4, "disagree": 0}, "on_each_pair's_order": {"agree": 5, "disagree": 0, "too_close_to_tell": 1}, "mean_difference": -0.978, "mean_absolute_difference_as_percent_of_the_mean_size": 52.1, "mean_absolute_difference_in_changes_between_members_as_percent_of_their_mean_size": 39.7}}}, {"quantity": "the level +2/0, in eV over the valence edge of amorphous HfO₂", "methods_and_checks": ["Plane-wave PAW DFT, with waves that fade out about a cutoff of 510 eV and end at 561, the one k-point (¼, ¼, ¼) and 0.01 eV of Gaussian smearing. The meta-GGA r²SCAN and the screened hybrid HSE06 each relaxed all the atoms, at a fixed lattice. Each cell is a periodic stack of 200 to 350 atoms or so, and a charge's images are corrected for in a model of layered dielectrics. Each charge has the lowest form that a search found near that site with the charge kept at the defect. Where a level lies outside the stack's gap, one of its charges is only metastable, and may lie several eV over a form that gives its carrier to the bands. A layer's band edges are calculated apart, in the same functional on a k-mesh, and lined up by the potential at its inner atoms. They are the bulk material's, and lack a thin layer's confinement, though a monolayer's are those of the lone sheet. A crystal's have r²SCAN's shift from spin–orbit coupling, which nothing else has, and a glass's lie in the tails of its bands. Against 10 measured levels of dangling bonds at Si and SiC under SiO₂, HSE06 was 0.58 eV off on average (28% of the gap). That failed our check, as it did no better between like cases than predicting no change. On Si its +1/0 levels were on average 0.31 eV too low (28%), and its 0/−1 levels 0.13 eV too high (12%). On SiC those of a C adatom over a second-layer C, which may not be the measured centre, were 2.01 eV too high (62%). Against 46 measured levels of main-group defects in bulk crystals, placed in the middle of such stacks' channels, HSE06 gave a value for 43, and was 0.13 eV off on average (7% of the gap). That missed our marks, but beat predicting no change between like cases. Against 24 measured levels of transition metals placed likewise, HSE06 was 0.18 eV off on average (13% of the gap). That passed our check. Against 9 measured levels in insulators, which are less surely assigned, HSE06 gave a value for 7, and was 0.54 eV off on average (8% of the insulator's calculated gap), mostly too low. That missed our marks, but beat predicting no change between like cases. Against 36 measured valence offsets at insulators, HSE06 was 0.73 eV off on average (36% of their size), mostly too low. That missed our marks, but beat predicting no change between like cases. HSE06's isotropic hyperfine couplings were a median of 22% from 9 measured ones. That missed our marks, but beat predicting no change between like cases."], "members": [{"member": "C in place of Hf, 0.1 Å into the amorphous SiO₂ from interface 2, amorphous HfO₂ over amorphous SiO₂ (at Hf21, which was bonded to seven O)", "note": "In HSE06 these atoms have left their sites in the clean stack, by up to 2.9 Å: in charge +2, O85, O169, O208 and O216; in charge +1 and 0, C226, O85 and O169; in charge −1 and −2, C226 and O187; in charge −3 and −4, C226. The energies and levels of such a charge include that rearrangement. In charge −3 the atoms ended in different forms in HSE06 and r²SCAN, so part of their difference is one of structure. In HSE06's charge +2, 0 and −2 the stack has rebonded well beyond the defect, and an atom over 5 Å away has moved by over 1 Å. Its energy and levels include that rearrangement. In HSE06's charge +2 the stack's own anions have bonded to each other (O170–O214), which takes two holes. A level that makes such a bond may be the stack's own, and the search reaches it beside only some defects. In HSE06's charge +2, 0, −1, −2, −3 and −4 the atoms that have moved or rebonded reach nearly or right across the cell, so that form may need its own periodic images. ", "HSE06": 1.1, "HISS": 1.64, "TASK": -0.2, "r²SCAN": 0.22}, {"member": "Ge in place of Hf, 0.1 Å into the amorphous HfO₂ from interface 2, amorphous HfO₂ over amorphous SiO₂ (at Hf21, which was bonded to seven O)", "note": "In HSE06 these atoms have left their sites in the clean stack, by up to 2.3 Å: in charge +2, O187; in charge −2, Ge226. The energies and levels of such a charge include that rearrangement. In HSE06's charge +2 the stack's own anions have bonded to each other (O187–O203), which takes two holes. A level that makes such a bond may be the stack's own, and the search reaches it beside only some defects. In HSE06's charge +1 and −2 the atoms that have moved or rebonded reach nearly or right across the cell, so that form may need its own periodic images. ", "HSE06": 0.93, "HISS": 1.41, "TASK": 0.05, "r²SCAN": 0.04}, {"member": "Si in place of Hf, 0.3 Å into the amorphous HfO₂ from interface 2, amorphous HfO₂ over amorphous SiO₂ (at Hf21, which was bonded to seven O)", "note": "In HSE06's charge +2 the stack's own anions have bonded to each other (O102–O115), which takes two holes. A level that makes such a bond may be the stack's own, and the search reaches it beside only some defects. In HSE06's charge +2, +1, 0 and −1 the atoms that have moved or rebonded reach nearly or right across the cell, so that form may need its own periodic images. ", "HSE06": 1.05, "HISS": 1.48, "TASK": 0.24, "r²SCAN": 0.2}], "agreement": {"margin": 0.05, "HISS against HSE06": {"on_each_member's_sign": {"agree": 3, "disagree": 0}, "on_each_pair's_order": {"agree": 2, "disagree": 0, "too_close_to_tell": 1}, "mean_difference": 0.483, "mean_absolute_difference_as_percent_of_the_mean_size": 47.1, "mean_absolute_difference_in_changes_between_members_as_percent_of_their_mean_size": 64.7}, "TASK against HSE06": {"on_each_member's_sign": {"agree": 1, "disagree": 1, "too_close_to_tell": 1}, "on_each_pair's_order": {"agree": 1, "disagree": 1, "too_close_to_tell": 1}, "mean_difference": -0.997, "mean_absolute_difference_as_percent_of_the_mean_size": 97.1, "mean_absolute_difference_in_changes_between_members_as_percent_of_their_mean_size": 288.2}, "r²SCAN against HSE06": {"on_each_member's_sign": {"agree": 2, "disagree": 0, "too_close_to_tell": 1}, "on_each_pair's_order": {"agree": 2, "disagree": 0, "too_close_to_tell": 1}, "mean_difference": -0.873, "mean_absolute_difference_as_percent_of_the_mean_size": 85.1, "mean_absolute_difference_in_changes_between_members_as_percent_of_their_mean_size": 23.5}}}, {"quantity": "the level +1/0, in eV over the valence edge of amorphous HfO₂", "methods_and_checks": ["Plane-wave PAW DFT, with waves that fade out about a cutoff of 510 eV and end at 561, the one k-point (¼, ¼, ¼) and 0.01 eV of Gaussian smearing. The meta-GGA r²SCAN and the screened hybrid HSE06 each relaxed all the atoms, at a fixed lattice. Each cell is a periodic stack of 200 to 350 atoms or so, and a charge's images are corrected for in a model of layered dielectrics. Each charge has the lowest form that a search found near that site with the charge kept at the defect. Where a level lies outside the stack's gap, one of its charges is only metastable, and may lie several eV over a form that gives its carrier to the bands. A layer's band edges are calculated apart, in the same functional on a k-mesh, and lined up by the potential at its inner atoms. They are the bulk material's, and lack a thin layer's confinement, though a monolayer's are those of the lone sheet. A crystal's have r²SCAN's shift from spin–orbit coupling, which nothing else has, and a glass's lie in the tails of its bands. Against 10 measured levels of dangling bonds at Si and SiC under SiO₂, HSE06 was 0.58 eV off on average (28% of the gap). That failed our check, as it did no better between like cases than predicting no change. On Si its +1/0 levels were on average 0.31 eV too low (28%), and its 0/−1 levels 0.13 eV too high (12%). On SiC those of a C adatom over a second-layer C, which may not be the measured centre, were 2.01 eV too high (62%). Against 46 measured levels of main-group defects in bulk crystals, placed in the middle of such stacks' channels, HSE06 gave a value for 43, and was 0.13 eV off on average (7% of the gap). That missed our marks, but beat predicting no change between like cases. Against 24 measured levels of transition metals placed likewise, HSE06 was 0.18 eV off on average (13% of the gap). That passed our check. Against 9 measured levels in insulators, which are less surely assigned, HSE06 gave a value for 7, and was 0.54 eV off on average (8% of the insulator's calculated gap), mostly too low. That missed our marks, but beat predicting no change between like cases. Against 36 measured valence offsets at insulators, HSE06 was 0.73 eV off on average (36% of their size), mostly too low. That missed our marks, but beat predicting no change between like cases. HSE06's isotropic hyperfine couplings were a median of 22% from 9 measured ones. That missed our marks, but beat predicting no change between like cases."], "members": [{"member": "C in place of Hf, 0.1 Å into the amorphous SiO₂ from interface 2, amorphous HfO₂ over amorphous SiO₂ (at Hf21, which was bonded to seven O)", "note": "In HSE06 these two charges are never the lowest together. In HSE06 these atoms have left their sites in the clean stack, by up to 2.9 Å: in charge +2, O85, O169, O208 and O216; in charge +1 and 0, C226, O85 and O169; in charge −1 and −2, C226 and O187; in charge −3 and −4, C226. The energies and levels of such a charge include that rearrangement. In charge −3 the atoms ended in different forms in HSE06 and r²SCAN, so part of their difference is one of structure. In HSE06's charge +2, 0 and −2 the stack has rebonded well beyond the defect, and an atom over 5 Å away has moved by over 1 Å. Its energy and levels include that rearrangement. In HSE06's charge +2 the stack's own anions have bonded to each other (O170–O214), which takes two holes. A level that makes such a bond may be the stack's own, and the search reaches it beside only some defects. In HSE06's charge +2, 0, −1, −2, −3 and −4 the atoms that have moved or rebonded reach nearly or right across the cell, so that form may need its own periodic images. ", "HSE06": 0.67, "HISS": 1.08, "TASK": 0.01, "r²SCAN": 0.04}, {"member": "Ge in place of Hf, 0.1 Å into the amorphous HfO₂ from interface 2, amorphous HfO₂ over amorphous SiO₂ (at Hf21, which was bonded to seven O)", "note": "In HSE06 these two charges are never the lowest together. In HSE06 these atoms have left their sites in the clean stack, by up to 2.3 Å: in charge +2, O187; in charge −2, Ge226. The energies and levels of such a charge include that rearrangement. In HSE06's charge +2 the stack's own anions have bonded to each other (O187–O203), which takes two holes. A level that makes such a bond may be the stack's own, and the search reaches it beside only some defects. In HSE06's charge +1 and −2 the atoms that have moved or rebonded reach nearly or right across the cell, so that form may need its own periodic images. ", "HSE06": 0.02, "HISS": 0.39, "TASK": -0.66, "r²SCAN": -0.75}, {"member": "Nb in place of Hf, 0.2 Å into the amorphous HfO₂ from interface 2, amorphous HfO₂ over amorphous SiO₂ (at Hf21, which was bonded to seven O)", "note": "In HSE06 these atoms have left their sites in the clean stack, by up to 1.8 Å: in charge −3 and −4, O170. The energies and levels of such a charge include that rearrangement. In charge −2 the atoms ended in different forms in HSE06 and r²SCAN, so part of their difference is one of structure. In HSE06's charge −3 and −4 the stack has rebonded well beyond the defect, and an atom over 5 Å away has moved by over 1 Å. Its energy and levels include that rearrangement. A cell of twice the area moves HSE06's energy of charge −2 by +0.20 eV, so the values aren't converged to better than that. In HSE06's charge −1, −3 and −4 the atoms that have moved or rebonded reach nearly or right across the cell, so that form may need its own periodic images. ", "HSE06": 3.12, "HISS": 3.42, "TASK": 2.81, "r²SCAN": 2.48}, {"member": "Sc in place of Hf, 0.0 Å into the amorphous HfO₂ from interface 2, amorphous HfO₂ over amorphous SiO₂ (at Hf21, which was bonded to seven O)", "note": "In HSE06 these two charges are never the lowest together. In HSE06's charge +1 the stack's own anions have bonded to each other (O75–O115), which takes two holes. A level that makes such a bond may be the stack's own, and the search reaches it beside only some defects. ", "HSE06": 0.86, "HISS": 1.4, "TASK": -0.16}, {"member": "Si in place of Hf, 0.3 Å into the amorphous HfO₂ from interface 2, amorphous HfO₂ over amorphous SiO₂ (at Hf21, which was bonded to seven O)", "note": "In HSE06 these two charges are never the lowest together. In HSE06's charge +2 the stack's own anions have bonded to each other (O102–O115), which takes two holes. A level that makes such a bond may be the stack's own, and the search reaches it beside only some defects. In HSE06's charge +2, +1, 0 and −1 the atoms that have moved or rebonded reach nearly or right across the cell, so that form may need its own periodic images. ", "HSE06": 0.56, "HISS": 0.92, "TASK": -0.05, "r²SCAN": -0.09}, {"member": "Ta in place of Hf, 0.1 Å into the amorphous HfO₂ from interface 2, amorphous HfO₂ over amorphous SiO₂ (at Hf21, which was bonded to seven O)", "note": "In HSE06 these two charges are never the lowest together. In HSE06 these atoms have left their sites in the clean stack, by up to 3.6 Å: in charge +1, 0 and −1, O216; in charge −2 and −3, O170; in charge −4, O170 and O187. The energies and levels of such a charge include that rearrangement. In HSE06's charge −2, −3 and −4 the stack has rebonded well beyond the defect, and an atom over 5 Å away has moved by over 1 Å. Its energy and levels include that rearrangement. In HSE06's charge −2, −3 and −4 the atoms that have moved or rebonded reach nearly or right across the cell, so that form may need its own periodic images. ", "HSE06": 4.36, "HISS": 4.82, "TASK": 3.87, "r²SCAN": 3.61}, {"member": "W in place of Hf, 0.3 Å into the amorphous HfO₂ from interface 2, amorphous HfO₂ over amorphous SiO₂ (at Hf21, which was bonded to seven O)", "note": "In HSE06 these atoms have left their sites in the clean stack, by up to 1.8 Å: in charge −2, −3 and −4, O170. The energies and levels of such a charge include that rearrangement. In charge +2 the atoms ended in different forms in HSE06 and r²SCAN, so part of their difference is one of structure. In HSE06's charge −2, −3 and −4 the stack has rebonded well beyond the defect, and an atom over 5 Å away has moved by over 1 Å. Its energy and levels include that rearrangement. In a cell of twice the area, charge +1 relaxed to other bonds, which is part of its change there. In HSE06's charge +2, −2, −3 and −4 the atoms that have moved or rebonded reach nearly or right across the cell, so that form may need its own periodic images. ", "HSE06": 3.24, "HISS": 3.62, "TASK": 2.8, "r²SCAN": 2.54}], "agreement": {"margin": 0.05, "HISS against HSE06": {"on_each_member's_sign": {"agree": 6, "disagree": 0, "too_close_to_tell": 1}, "on_each_pair's_order": {"agree": 21, "disagree": 0}, "mean_difference": 0.403, "mean_absolute_difference_as_percent_of_the_mean_size": 22.0, "mean_absolute_difference_in_changes_between_members_as_percent_of_their_mean_size": 4.6}, "TASK against HSE06": {"on_each_member's_sign": {"agree": 3, "disagree": 1, "too_close_to_tell": 3}, "on_each_pair's_order": {"agree": 18, "disagree": 2, "too_close_to_tell": 1}, "mean_difference": -0.601, "mean_absolute_difference_as_percent_of_the_mean_size": 32.8, "mean_absolute_difference_in_changes_between_members_as_percent_of_their_mean_size": 13.3}, "r²SCAN against HSE06": {"on_each_member's_sign": {"agree": 3, "disagree": 1, "too_close_to_tell": 2}, "on_each_pair's_order": {"agree": 15, "disagree": 0}, "mean_difference": -0.69, "mean_absolute_difference_as_percent_of_the_mean_size": 34.6, "mean_absolute_difference_in_changes_between_members_as_percent_of_their_mean_size": 3.4}}}, {"quantity": "the level 0/−2, in eV over the valence edge of amorphous HfO₂", "methods_and_checks": ["Plane-wave PAW DFT, with waves that fade out about a cutoff of 510 eV and end at 561, the one k-point (¼, ¼, ¼) and 0.01 eV of Gaussian smearing. The meta-GGA r²SCAN and the screened hybrid HSE06 each relaxed all the atoms, at a fixed lattice. Each cell is a periodic stack of 200 to 350 atoms or so, and a charge's images are corrected for in a model of layered dielectrics. Each charge has the lowest form that a search found near that site with the charge kept at the defect. Where a level lies outside the stack's gap, one of its charges is only metastable, and may lie several eV over a form that gives its carrier to the bands. A layer's band edges are calculated apart, in the same functional on a k-mesh, and lined up by the potential at its inner atoms. They are the bulk material's, and lack a thin layer's confinement, though a monolayer's are those of the lone sheet. A crystal's have r²SCAN's shift from spin–orbit coupling, which nothing else has, and a glass's lie in the tails of its bands. Against 10 measured levels of dangling bonds at Si and SiC under SiO₂, HSE06 was 0.58 eV off on average (28% of the gap). That failed our check, as it did no better between like cases than predicting no change. On Si its +1/0 levels were on average 0.31 eV too low (28%), and its 0/−1 levels 0.13 eV too high (12%). On SiC those of a C adatom over a second-layer C, which may not be the measured centre, were 2.01 eV too high (62%). Against 46 measured levels of main-group defects in bulk crystals, placed in the middle of such stacks' channels, HSE06 gave a value for 43, and was 0.13 eV off on average (7% of the gap). That missed our marks, but beat predicting no change between like cases. Against 24 measured levels of transition metals placed likewise, HSE06 was 0.18 eV off on average (13% of the gap). That passed our check. Against 9 measured levels in insulators, which are less surely assigned, HSE06 gave a value for 7, and was 0.54 eV off on average (8% of the insulator's calculated gap), mostly too low. That missed our marks, but beat predicting no change between like cases. Against 36 measured valence offsets at insulators, HSE06 was 0.73 eV off on average (36% of their size), mostly too low. That missed our marks, but beat predicting no change between like cases. HSE06's isotropic hyperfine couplings were a median of 22% from 9 measured ones. That missed our marks, but beat predicting no change between like cases."], "members": [{"member": "C in place of Hf, 0.1 Å into the amorphous SiO₂ from interface 2, amorphous HfO₂ over amorphous SiO₂ (at Hf21, which was bonded to seven O)", "note": "In HSE06 these atoms have left their sites in the clean stack, by up to 2.9 Å: in charge +2, O85, O169, O208 and O216; in charge +1 and 0, C226, O85 and O169; in charge −1 and −2, C226 and O187; in charge −3 and −4, C226. The energies and levels of such a charge include that rearrangement. In charge −3 the atoms ended in different forms in HSE06 and r²SCAN, so part of their difference is one of structure. In HSE06's charge +2, 0 and −2 the stack has rebonded well beyond the defect, and an atom over 5 Å away has moved by over 1 Å. Its energy and levels include that rearrangement. In HSE06's charge +2 the stack's own anions have bonded to each other (O170–O214), which takes two holes. A level that makes such a bond may be the stack's own, and the search reaches it beside only some defects. In HSE06's charge +2, 0, −1, −2, −3 and −4 the atoms that have moved or rebonded reach nearly or right across the cell, so that form may need its own periodic images. ", "HSE06": 3.73, "HISS": 4.3, "TASK": 3.31, "r²SCAN": 2.91}, {"member": "Ge in place of Hf, 0.1 Å into the amorphous HfO₂ from interface 2, amorphous HfO₂ over amorphous SiO₂ (at Hf21, which was bonded to seven O)", "note": "In HSE06 these atoms have left their sites in the clean stack, by up to 2.3 Å: in charge +2, O187; in charge −2, Ge226. The energies and levels of such a charge include that rearrangement. In HSE06's charge +2 the stack's own anions have bonded to each other (O187–O203), which takes two holes. A level that makes such a bond may be the stack's own, and the search reaches it beside only some defects. In HSE06's charge +1 and −2 the atoms that have moved or rebonded reach nearly or right across the cell, so that form may need its own periodic images. ", "HSE06": 3.1, "HISS": 3.7, "TASK": 2.78, "r²SCAN": 2.28}, {"member": "Mg in place of Hf, 0.2 Å into the amorphous SiO₂ from interface 2, amorphous HfO₂ over amorphous SiO₂ (at Hf21, which was bonded to seven O)", "note": "In HSE06 these atoms have left their sites in the clean stack, by up to 1.6 Å: in charge 0, O187. The energies and levels of such a charge include that rearrangement. In HSE06's charge 0 the stack's own anions have bonded to each other (O187–O203), which takes two holes. A level that makes such a bond may be the stack's own, and the search reaches it beside only some defects. In HSE06's charge 0 and −2 the atoms that have moved or rebonded reach nearly or right across the cell, so that form may need its own periodic images. ", "HSE06": 1.45, "HISS": 1.95, "TASK": 0.6, "r²SCAN": 0.56}, {"member": "Si in place of Hf, 0.3 Å into the amorphous HfO₂ from interface 2, amorphous HfO₂ over amorphous SiO₂ (at Hf21, which was bonded to seven O)", "note": "In HSE06's charge +2 the stack's own anions have bonded to each other (O102–O115), which takes two holes. A level that makes such a bond may be the stack's own, and the search reaches it beside only some defects. In HSE06's charge +2, +1, 0 and −1 the atoms that have moved or rebonded reach nearly or right across the cell, so that form may need its own periodic images. ", "HSE06": 4.96, "HISS": 5.69, "TASK": 4.86, "r²SCAN": 4.16}, {"member": "W in place of Hf, 0.3 Å into the amorphous HfO₂ from interface 2, amorphous HfO₂ over amorphous SiO₂ (at Hf21, which was bonded to seven O)", "note": "In HSE06 these atoms have left their sites in the clean stack, by up to 1.8 Å: in charge −2, −3 and −4, O170. The energies and levels of such a charge include that rearrangement. In charge +2 the atoms ended in different forms in HSE06 and r²SCAN, so part of their difference is one of structure. In HSE06's charge −2, −3 and −4 the stack has rebonded well beyond the defect, and an atom over 5 Å away has moved by over 1 Å. Its energy and levels include that rearrangement. In a cell of twice the area, charge +1 relaxed to other bonds, which is part of its change there. In HSE06's charge +2, −2, −3 and −4 the atoms that have moved or rebonded reach nearly or right across the cell, so that form may need its own periodic images. ", "HSE06": 4.14, "HISS": 4.81, "TASK": 3.64, "r²SCAN": 3.3}], "agreement": {"margin": 0.05, "HISS against HSE06": {"on_each_member's_sign": {"agree": 5, "disagree": 0}, "on_each_pair's_order": {"agree": 10, "disagree": 0}, "mean_difference": 0.614, "mean_absolute_difference_as_percent_of_the_mean_size": 17.7, "mean_absolute_difference_in_changes_between_members_as_percent_of_their_mean_size": 6.9}, "TASK against HSE06": {"on_each_member's_sign": {"agree": 5, "disagree": 0}, "on_each_pair's_order": {"agree": 10, "disagree": 0}, "mean_difference": -0.438, "mean_absolute_difference_as_percent_of_the_mean_size": 12.6, "mean_absolute_difference_in_changes_between_members_as_percent_of_their_mean_size": 20.8}, "r²SCAN against HSE06": {"on_each_member's_sign": {"agree": 5, "disagree": 0}, "on_each_pair's_order": {"agree": 10, "disagree": 0}, "mean_difference": -0.834, "mean_absolute_difference_as_percent_of_the_mean_size": 24.0, "mean_absolute_difference_in_changes_between_members_as_percent_of_their_mean_size": 2.5}}}, {"quantity": "the level −1/−2, in eV over the valence edge of amorphous HfO₂", "methods_and_checks": ["Plane-wave PAW DFT, with waves that fade out about a cutoff of 510 eV and end at 561, the one k-point (¼, ¼, ¼) and 0.01 eV of Gaussian smearing. The meta-GGA r²SCAN and the screened hybrid HSE06 each relaxed all the atoms, at a fixed lattice. Each cell is a periodic stack of 200 to 350 atoms or so, and a charge's images are corrected for in a model of layered dielectrics. Each charge has the lowest form that a search found near that site with the charge kept at the defect. Where a level lies outside the stack's gap, one of its charges is only metastable, and may lie several eV over a form that gives its carrier to the bands. A layer's band edges are calculated apart, in the same functional on a k-mesh, and lined up by the potential at its inner atoms. They are the bulk material's, and lack a thin layer's confinement, though a monolayer's are those of the lone sheet. A crystal's have r²SCAN's shift from spin–orbit coupling, which nothing else has, and a glass's lie in the tails of its bands. Against 10 measured levels of dangling bonds at Si and SiC under SiO₂, HSE06 was 0.58 eV off on average (28% of the gap). That failed our check, as it did no better between like cases than predicting no change. On Si its +1/0 levels were on average 0.31 eV too low (28%), and its 0/−1 levels 0.13 eV too high (12%). On SiC those of a C adatom over a second-layer C, which may not be the measured centre, were 2.01 eV too high (62%). Against 46 measured levels of main-group defects in bulk crystals, placed in the middle of such stacks' channels, HSE06 gave a value for 43, and was 0.13 eV off on average (7% of the gap). That missed our marks, but beat predicting no change between like cases. Against 24 measured levels of transition metals placed likewise, HSE06 was 0.18 eV off on average (13% of the gap). That passed our check. Against 9 measured levels in insulators, which are less surely assigned, HSE06 gave a value for 7, and was 0.54 eV off on average (8% of the insulator's calculated gap), mostly too low. That missed our marks, but beat predicting no change between like cases. Against 36 measured valence offsets at insulators, HSE06 was 0.73 eV off on average (36% of their size), mostly too low. That missed our marks, but beat predicting no change between like cases. HSE06's isotropic hyperfine couplings were a median of 22% from 9 measured ones. That missed our marks, but beat predicting no change between like cases."], "members": [{"member": "C in place of Hf, 0.1 Å into the amorphous SiO₂ from interface 2, amorphous HfO₂ over amorphous SiO₂ (at Hf21, which was bonded to seven O)", "note": "In HSE06 these two charges are never the lowest together. In HSE06 these atoms have left their sites in the clean stack, by up to 2.9 Å: in charge +2, O85, O169, O208 and O216; in charge +1 and 0, C226, O85 and O169; in charge −1 and −2, C226 and O187; in charge −3 and −4, C226. The energies and levels of such a charge include that rearrangement. In charge −3 the atoms ended in different forms in HSE06 and r²SCAN, so part of their difference is one of structure. In HSE06's charge +2, 0 and −2 the stack has rebonded well beyond the defect, and an atom over 5 Å away has moved by over 1 Å. Its energy and levels include that rearrangement. In HSE06's charge +2 the stack's own anions have bonded to each other (O170–O214), which takes two holes. A level that makes such a bond may be the stack's own, and the search reaches it beside only some defects. In HSE06's charge +2, 0, −1, −2, −3 and −4 the atoms that have moved or rebonded reach nearly or right across the cell, so that form may need its own periodic images. ", "HSE06": 2.79, "HISS": 3.32, "TASK": 2.19, "r²SCAN": 1.9}, {"member": "Ge in place of Hf, 0.1 Å into the amorphous HfO₂ from interface 2, amorphous HfO₂ over amorphous SiO₂ (at Hf21, which was bonded to seven O)", "note": "In HSE06 these two charges are never the lowest together. In HSE06 these atoms have left their sites in the clean stack, by up to 2.3 Å: in charge +2, O187; in charge −2, Ge226. The energies and levels of such a charge include that rearrangement. In HSE06's charge +2 the stack's own anions have bonded to each other (O187–O203), which takes two holes. A level that makes such a bond may be the stack's own, and the search reaches it beside only some defects. In HSE06's charge +1 and −2 the atoms that have moved or rebonded reach nearly or right across the cell, so that form may need its own periodic images. ", "HSE06": 2.59, "HISS": 3.1, "TASK": 2.34, "r²SCAN": 1.85}, {"member": "Mg in place of Hf, 0.2 Å into the amorphous SiO₂ from interface 2, amorphous HfO₂ over amorphous SiO₂ (at Hf21, which was bonded to seven O)", "note": "In HSE06 these two charges are never the lowest together. In HSE06 these atoms have left their sites in the clean stack, by up to 1.6 Å: in charge 0, O187. The energies and levels of such a charge include that rearrangement. In HSE06's charge 0 the stack's own anions have bonded to each other (O187–O203), which takes two holes. A level that makes such a bond may be the stack's own, and the search reaches it beside only some defects. In HSE06's charge 0 and −2 the atoms that have moved or rebonded reach nearly or right across the cell, so that form may need its own periodic images. ", "HSE06": 0.84, "HISS": 1.25, "TASK": 0.33, "r²SCAN": 0.25}, {"member": "Nb in place of Hf, 0.2 Å into the amorphous HfO₂ from interface 2, amorphous HfO₂ over amorphous SiO₂ (at Hf21, which was bonded to seven O)", "note": "In HSE06 these two charges are never the lowest together. In HSE06 these atoms have left their sites in the clean stack, by up to 1.8 Å: in charge −3 and −4, O170. The energies and levels of such a charge include that rearrangement. In charge −2 the atoms ended in different forms in HSE06 and r²SCAN, so part of their difference is one of structure. In HSE06's charge −3 and −4 the stack has rebonded well beyond the defect, and an atom over 5 Å away has moved by over 1 Å. Its energy and levels include that rearrangement. A cell of twice the area moves HSE06's energy of charge −2 by +0.20 eV, so the values aren't converged to better than that. In HSE06's charge −1, −3 and −4 the atoms that have moved or rebonded reach nearly or right across the cell, so that form may need its own periodic images. ", "HSE06": 4.74, "HISS": 5.27, "TASK": 4.26, "r²SCAN": 3.79}, {"member": "Si in place of Hf, 0.3 Å into the amorphous HfO₂ from interface 2, amorphous HfO₂ over amorphous SiO₂ (at Hf21, which was bonded to seven O)", "note": "In HSE06 these two charges are never the lowest together. In HSE06's charge +2 the stack's own anions have bonded to each other (O102–O115), which takes two holes. A level that makes such a bond may be the stack's own, and the search reaches it beside only some defects. In HSE06's charge +2, +1, 0 and −1 the atoms that have moved or rebonded reach nearly or right across the cell, so that form may need its own periodic images. ", "HSE06": 4.6, "HISS": 5.32, "TASK": 4.83, "r²SCAN": 3.88}, {"member": "Ta in place of Hf, 0.1 Å into the amorphous HfO₂ from interface 2, amorphous HfO₂ over amorphous SiO₂ (at Hf21, which was bonded to seven O)", "note": "In HSE06 these two charges are never the lowest together. In HSE06 these atoms have left their sites in the clean stack, by up to 3.6 Å: in charge +1, 0 and −1, O216; in charge −2 and −3, O170; in charge −4, O170 and O187. The energies and levels of such a charge include that rearrangement. In HSE06's charge −2, −3 and −4 the stack has rebonded well beyond the defect, and an atom over 5 Å away has moved by over 1 Å. Its energy and levels include that rearrangement. In HSE06's charge −2, −3 and −4 the atoms that have moved or rebonded reach nearly or right across the cell, so that form may need its own periodic images. ", "HSE06": 4.87, "HISS": 5.37, "TASK": 4.1, "r²SCAN": 3.98}, {"member": "Ti in place of Hf, 0.4 Å into the amorphous HfO₂ from interface 2, amorphous HfO₂ over amorphous SiO₂ (at Hf21, which was bonded to seven O)", "note": "In HSE06 these two charges are never the lowest together. In HSE06 these atoms have left their sites in the clean stack, by up to 1.9 Å: in charge −3 and −4, O170. The energies and levels of such a charge include that rearrangement. In HSE06's charge −3 and −4 the stack has rebonded well beyond the defect, and an atom over 5 Å away has moved by over 1 Å. Its energy and levels include that rearrangement. In HSE06's charge −1, −3 and −4 the atoms that have moved or rebonded reach nearly or right across the cell, so that form may need its own periodic images. ", "HSE06": 4.68, "HISS": 5.18, "TASK": 4.22, "r²SCAN": 3.92}, {"member": "W in place of Hf, 0.3 Å into the amorphous HfO₂ from interface 2, amorphous HfO₂ over amorphous SiO₂ (at Hf21, which was bonded to seven O)", "note": "In HSE06 these atoms have left their sites in the clean stack, by up to 1.8 Å: in charge −2, −3 and −4, O170. The energies and levels of such a charge include that rearrangement. In charge +2 the atoms ended in different forms in HSE06 and r²SCAN, so part of their difference is one of structure. In HSE06's charge −2, −3 and −4 the stack has rebonded well beyond the defect, and an atom over 5 Å away has moved by over 1 Å. Its energy and levels include that rearrangement. In a cell of twice the area, charge +1 relaxed to other bonds, which is part of its change there. In HSE06's charge +2, −2, −3 and −4 the atoms that have moved or rebonded reach nearly or right across the cell, so that form may need its own periodic images. ", "HSE06": 4.21, "HISS": 4.96, "TASK": 3.12, "r²SCAN": 3.26}], "agreement": {"margin": 0.05, "HISS against HSE06": {"on_each_member's_sign": {"agree": 8, "disagree": 0}, "on_each_pair's_order": {"agree": 25, "disagree": 1, "too_close_to_tell": 2}, "mean_difference": 0.556, "mean_absolute_difference_as_percent_of_the_mean_size": 15.2, "mean_absolute_difference_in_changes_between_members_as_percent_of_their_mean_size": 8.0}, "TASK against HSE06": {"on_each_member's_sign": {"agree": 8, "disagree": 0}, "on_each_pair's_order": {"agree": 21, "disagree": 6, "too_close_to_tell": 1}, "mean_difference": -0.491, "mean_absolute_difference_as_percent_of_the_mean_size": 15.0, "mean_absolute_difference_in_changes_between_members_as_percent_of_their_mean_size": 27.3}, "r²SCAN against HSE06": {"on_each_member's_sign": {"agree": 8, "disagree": 0}, "on_each_pair's_order": {"agree": 24, "disagree": 2, "too_close_to_tell": 2}, "mean_difference": -0.811, "mean_absolute_difference_as_percent_of_the_mean_size": 22.1, "mean_absolute_difference_in_changes_between_members_as_percent_of_their_mean_size": 9.4}}}, {"quantity": "the level −2/−3, in eV over the valence edge of amorphous HfO₂", "methods_and_checks": ["Plane-wave PAW DFT, with waves that fade out about a cutoff of 510 eV and end at 561, the one k-point (¼, ¼, ¼) and 0.01 eV of Gaussian smearing. The meta-GGA r²SCAN and the screened hybrid HSE06 each relaxed all the atoms, at a fixed lattice. Each cell is a periodic stack of 200 to 350 atoms or so, and a charge's images are corrected for in a model of layered dielectrics. Each charge has the lowest form that a search found near that site with the charge kept at the defect. Where a level lies outside the stack's gap, one of its charges is only metastable, and may lie several eV over a form that gives its carrier to the bands. A layer's band edges are calculated apart, in the same functional on a k-mesh, and lined up by the potential at its inner atoms. They are the bulk material's, and lack a thin layer's confinement, though a monolayer's are those of the lone sheet. A crystal's have r²SCAN's shift from spin–orbit coupling, which nothing else has, and a glass's lie in the tails of its bands. Against 10 measured levels of dangling bonds at Si and SiC under SiO₂, HSE06 was 0.58 eV off on average (28% of the gap). That failed our check, as it did no better between like cases than predicting no change. On Si its +1/0 levels were on average 0.31 eV too low (28%), and its 0/−1 levels 0.13 eV too high (12%). On SiC those of a C adatom over a second-layer C, which may not be the measured centre, were 2.01 eV too high (62%). Against 46 measured levels of main-group defects in bulk crystals, placed in the middle of such stacks' channels, HSE06 gave a value for 43, and was 0.13 eV off on average (7% of the gap). That missed our marks, but beat predicting no change between like cases. Against 24 measured levels of transition metals placed likewise, HSE06 was 0.18 eV off on average (13% of the gap). That passed our check. Against 9 measured levels in insulators, which are less surely assigned, HSE06 gave a value for 7, and was 0.54 eV off on average (8% of the insulator's calculated gap), mostly too low. That missed our marks, but beat predicting no change between like cases. Against 36 measured valence offsets at insulators, HSE06 was 0.73 eV off on average (36% of their size), mostly too low. That missed our marks, but beat predicting no change between like cases. HSE06's isotropic hyperfine couplings were a median of 22% from 9 measured ones. That missed our marks, but beat predicting no change between like cases."], "members": [{"member": "C in place of Hf, 0.1 Å into the amorphous SiO₂ from interface 2, amorphous HfO₂ over amorphous SiO₂ (at Hf21, which was bonded to seven O)", "note": "In HSE06 these two charges are never the lowest together. In HSE06 these atoms have left their sites in the clean stack, by up to 2.9 Å: in charge +2, O85, O169, O208 and O216; in charge +1 and 0, C226, O85 and O169; in charge −1 and −2, C226 and O187; in charge −3 and −4, C226. The energies and levels of such a charge include that rearrangement. In charge −3 the atoms ended in different forms in HSE06 and r²SCAN, so part of their difference is one of structure. In HSE06's charge +2, 0 and −2 the stack has rebonded well beyond the defect, and an atom over 5 Å away has moved by over 1 Å. Its energy and levels include that rearrangement. In HSE06's charge +2 the stack's own anions have bonded to each other (O170–O214), which takes two holes. A level that makes such a bond may be the stack's own, and the search reaches it beside only some defects. In HSE06's charge +2, 0, −1, −2, −3 and −4 the atoms that have moved or rebonded reach nearly or right across the cell, so that form may need its own periodic images. ", "HSE06": 5.29, "HISS": 5.93, "TASK": 4.98, "r²SCAN": 4.3}, {"member": "Nb in place of Hf, 0.2 Å into the amorphous HfO₂ from interface 2, amorphous HfO₂ over amorphous SiO₂ (at Hf21, which was bonded to seven O)", "note": "In HSE06 these two charges are never the lowest together. In HSE06 these atoms have left their sites in the clean stack, by up to 1.8 Å: in charge −3 and −4, O170. The energies and levels of such a charge include that rearrangement. In charge −2 the atoms ended in different forms in HSE06 and r²SCAN, so part of their difference is one of structure. In HSE06's charge −3 and −4 the stack has rebonded well beyond the defect, and an atom over 5 Å away has moved by over 1 Å. Its energy and levels include that rearrangement. A cell of twice the area moves HSE06's energy of charge −2 by +0.20 eV, so the values aren't converged to better than that. In HSE06's charge −1, −3 and −4 the atoms that have moved or rebonded reach nearly or right across the cell, so that form may need its own periodic images. ", "HSE06": 4.09, "HISS": 4.76, "TASK": 3.07, "r²SCAN": 3.35}, {"member": "Ta in place of Hf, 0.1 Å into the amorphous HfO₂ from interface 2, amorphous HfO₂ over amorphous SiO₂ (at Hf21, which was bonded to seven O)", "note": "In HSE06 these two charges are never the lowest together. In HSE06 these atoms have left their sites in the clean stack, by up to 3.6 Å: in charge +1, 0 and −1, O216; in charge −2 and −3, O170; in charge −4, O170 and O187. The energies and levels of such a charge include that rearrangement. In HSE06's charge −2, −3 and −4 the stack has rebonded well beyond the defect, and an atom over 5 Å away has moved by over 1 Å. Its energy and levels include that rearrangement. In HSE06's charge −2, −3 and −4 the atoms that have moved or rebonded reach nearly or right across the cell, so that form may need its own periodic images. ", "HSE06": 4.62, "HISS": 5.22, "TASK": 3.97, "r²SCAN": 3.84}, {"member": "Ti in place of Hf, 0.4 Å into the amorphous HfO₂ from interface 2, amorphous HfO₂ over amorphous SiO₂ (at Hf21, which was bonded to seven O)", "note": "In HSE06 these two charges are never the lowest together. In HSE06 these atoms have left their sites in the clean stack, by up to 1.9 Å: in charge −3 and −4, O170. The energies and levels of such a charge include that rearrangement. In HSE06's charge −3 and −4 the stack has rebonded well beyond the defect, and an atom over 5 Å away has moved by over 1 Å. Its energy and levels include that rearrangement. In HSE06's charge −1, −3 and −4 the atoms that have moved or rebonded reach nearly or right across the cell, so that form may need its own periodic images. ", "HSE06": 4.66, "HISS": 5.53, "TASK": 4.14, "r²SCAN": 3.74}, {"member": "W in place of Hf, 0.3 Å into the amorphous HfO₂ from interface 2, amorphous HfO₂ over amorphous SiO₂ (at Hf21, which was bonded to seven O)", "note": "In HSE06 these atoms have left their sites in the clean stack, by up to 1.8 Å: in charge −2, −3 and −4, O170. The energies and levels of such a charge include that rearrangement. In charge +2 the atoms ended in different forms in HSE06 and r²SCAN, so part of their difference is one of structure. In HSE06's charge −2, −3 and −4 the stack has rebonded well beyond the defect, and an atom over 5 Å away has moved by over 1 Å. Its energy and levels include that rearrangement. In a cell of twice the area, charge +1 relaxed to other bonds, which is part of its change there. In HSE06's charge +2, −2, −3 and −4 the atoms that have moved or rebonded reach nearly or right across the cell, so that form may need its own periodic images. ", "HSE06": 4.36, "HISS": 5.01, "TASK": 3.97, "r²SCAN": 3.59}], "agreement": {"margin": 0.05, "HISS against HSE06": {"on_each_member's_sign": {"agree": 5, "disagree": 0}, "on_each_pair's_order": {"agree": 9, "disagree": 0, "too_close_to_tell": 1}, "mean_difference": 0.686, "mean_absolute_difference_as_percent_of_the_mean_size": 14.9, "mean_absolute_difference_in_changes_between_members_as_percent_of_their_mean_size": 21.1}, "TASK against HSE06": {"on_each_member's_sign": {"agree": 5, "disagree": 0}, "on_each_pair's_order": {"agree": 8, "disagree": 0, "too_close_to_tell": 2}, "mean_difference": -0.578, "mean_absolute_difference_as_percent_of_the_mean_size": 12.6, "mean_absolute_difference_in_changes_between_members_as_percent_of_their_mean_size": 62.2}, "r²SCAN against HSE06": {"on_each_member's_sign": {"agree": 5, "disagree": 0}, "on_each_pair's_order": {"agree": 9, "disagree": 0, "too_close_to_tell": 1}, "mean_difference": -0.84, "mean_absolute_difference_as_percent_of_the_mean_size": 18.2, "mean_absolute_difference_in_changes_between_members_as_percent_of_their_mean_size": 24.1}}}, {"quantity": "the level −3/−4, in eV over the valence edge of amorphous HfO₂", "methods_and_checks": ["Plane-wave PAW DFT, with waves that fade out about a cutoff of 510 eV and end at 561, the one k-point (¼, ¼, ¼) and 0.01 eV of Gaussian smearing. The meta-GGA r²SCAN and the screened hybrid HSE06 each relaxed all the atoms, at a fixed lattice. Each cell is a periodic stack of 200 to 350 atoms or so, and a charge's images are corrected for in a model of layered dielectrics. Each charge has the lowest form that a search found near that site with the charge kept at the defect. Where a level lies outside the stack's gap, one of its charges is only metastable, and may lie several eV over a form that gives its carrier to the bands. A layer's band edges are calculated apart, in the same functional on a k-mesh, and lined up by the potential at its inner atoms. They are the bulk material's, and lack a thin layer's confinement, though a monolayer's are those of the lone sheet. A crystal's have r²SCAN's shift from spin–orbit coupling, which nothing else has, and a glass's lie in the tails of its bands. Against 10 measured levels of dangling bonds at Si and SiC under SiO₂, HSE06 was 0.58 eV off on average (28% of the gap). That failed our check, as it did no better between like cases than predicting no change. On Si its +1/0 levels were on average 0.31 eV too low (28%), and its 0/−1 levels 0.13 eV too high (12%). On SiC those of a C adatom over a second-layer C, which may not be the measured centre, were 2.01 eV too high (62%). Against 46 measured levels of main-group defects in bulk crystals, placed in the middle of such stacks' channels, HSE06 gave a value for 43, and was 0.13 eV off on average (7% of the gap). That missed our marks, but beat predicting no change between like cases. Against 24 measured levels of transition metals placed likewise, HSE06 was 0.18 eV off on average (13% of the gap). That passed our check. Against 9 measured levels in insulators, which are less surely assigned, HSE06 gave a value for 7, and was 0.54 eV off on average (8% of the insulator's calculated gap), mostly too low. That missed our marks, but beat predicting no change between like cases. Against 36 measured valence offsets at insulators, HSE06 was 0.73 eV off on average (36% of their size), mostly too low. That missed our marks, but beat predicting no change between like cases. HSE06's isotropic hyperfine couplings were a median of 22% from 9 measured ones. That missed our marks, but beat predicting no change between like cases."], "members": [{"member": "C in place of Hf, 0.1 Å into the amorphous SiO₂ from interface 2, amorphous HfO₂ over amorphous SiO₂ (at Hf21, which was bonded to seven O)", "note": "In HSE06 these two charges are never the lowest together. In HSE06 these atoms have left their sites in the clean stack, by up to 2.9 Å: in charge +2, O85, O169, O208 and O216; in charge +1 and 0, C226, O85 and O169; in charge −1 and −2, C226 and O187; in charge −3 and −4, C226. The energies and levels of such a charge include that rearrangement. In charge −3 the atoms ended in different forms in HSE06 and r²SCAN, so part of their difference is one of structure. In HSE06's charge +2, 0 and −2 the stack has rebonded well beyond the defect, and an atom over 5 Å away has moved by over 1 Å. Its energy and levels include that rearrangement. In HSE06's charge +2 the stack's own anions have bonded to each other (O170–O214), which takes two holes. A level that makes such a bond may be the stack's own, and the search reaches it beside only some defects. In HSE06's charge +2, 0, −1, −2, −3 and −4 the atoms that have moved or rebonded reach nearly or right across the cell, so that form may need its own periodic images. ", "HSE06": 4.21, "HISS": 4.86, "TASK": 3.81, "r²SCAN": 3.43}, {"member": "Nb in place of Hf, 0.2 Å into the amorphous HfO₂ from interface 2, amorphous HfO₂ over amorphous SiO₂ (at Hf21, which was bonded to seven O)", "note": "In HSE06 these atoms have left their sites in the clean stack, by up to 1.8 Å: in charge −3 and −4, O170. The energies and levels of such a charge include that rearrangement. In charge −2 the atoms ended in different forms in HSE06 and r²SCAN, so part of their difference is one of structure. In HSE06's charge −3 and −4 the stack has rebonded well beyond the defect, and an atom over 5 Å away has moved by over 1 Å. Its energy and levels include that rearrangement. A cell of twice the area moves HSE06's energy of charge −2 by +0.20 eV, so the values aren't converged to better than that. In HSE06's charge −1, −3 and −4 the atoms that have moved or rebonded reach nearly or right across the cell, so that form may need its own periodic images. ", "HSE06": 5.48, "HISS": 6.28, "TASK": 5.1, "r²SCAN": 4.64}, {"member": "Ta in place of Hf, 0.1 Å into the amorphous HfO₂ from interface 2, amorphous HfO₂ over amorphous SiO₂ (at Hf21, which was bonded to seven O)", "note": "In HSE06 these atoms have left their sites in the clean stack, by up to 3.6 Å: in charge +1, 0 and −1, O216; in charge −2 and −3, O170; in charge −4, O170 and O187. The energies and levels of such a charge include that rearrangement. In HSE06's charge −2, −3 and −4 the stack has rebonded well beyond the defect, and an atom over 5 Å away has moved by over 1 Å. Its energy and levels include that rearrangement. In HSE06's charge −2, −3 and −4 the atoms that have moved or rebonded reach nearly or right across the cell, so that form may need its own periodic images. ", "HSE06": 5.5, "HISS": 6.47, "TASK": 5.07, "r²SCAN": 4.62}, {"member": "Ti in place of Hf, 0.4 Å into the amorphous HfO₂ from interface 2, amorphous HfO₂ over amorphous SiO₂ (at Hf21, which was bonded to seven O)", "note": "In HSE06 these atoms have left their sites in the clean stack, by up to 1.9 Å: in charge −3 and −4, O170. The energies and levels of such a charge include that rearrangement. In HSE06's charge −3 and −4 the stack has rebonded well beyond the defect, and an atom over 5 Å away has moved by over 1 Å. Its energy and levels include that rearrangement. In HSE06's charge −1, −3 and −4 the atoms that have moved or rebonded reach nearly or right across the cell, so that form may need its own periodic images. ", "HSE06": 5.2, "HISS": 5.76, "TASK": 4.65, "r²SCAN": 4.44}, {"member": "W in place of Hf, 0.3 Å into the amorphous HfO₂ from interface 2, amorphous HfO₂ over amorphous SiO₂ (at Hf21, which was bonded to seven O)", "note": "In HSE06 these atoms have left their sites in the clean stack, by up to 1.8 Å: in charge −2, −3 and −4, O170. The energies and levels of such a charge include that rearrangement. In charge +2 the atoms ended in different forms in HSE06 and r²SCAN, so part of their difference is one of structure. In HSE06's charge −2, −3 and −4 the stack has rebonded well beyond the defect, and an atom over 5 Å away has moved by over 1 Å. Its energy and levels include that rearrangement. In a cell of twice the area, charge +1 relaxed to other bonds, which is part of its change there. In HSE06's charge +2, −2, −3 and −4 the atoms that have moved or rebonded reach nearly or right across the cell, so that form may need its own periodic images. ", "HSE06": 5.5, "HISS": 6.28, "TASK": 4.96, "r²SCAN": 4.69}], "agreement": {"margin": 0.05, "HISS against HSE06": {"on_each_member's_sign": {"agree": 5, "disagree": 0}, "on_each_pair's_order": {"agree": 7, "disagree": 0, "too_close_to_tell": 3}, "mean_difference": 0.752, "mean_absolute_difference_as_percent_of_the_mean_size": 14.5, "mean_absolute_difference_in_changes_between_members_as_percent_of_their_mean_size": 33.7}, "TASK against HSE06": {"on_each_member's_sign": {"agree": 5, "disagree": 0}, "on_each_pair's_order": {"agree": 7, "disagree": 0, "too_close_to_tell": 3}, "mean_difference": -0.46, "mean_absolute_difference_as_percent_of_the_mean_size": 8.9, "mean_absolute_difference_in_changes_between_members_as_percent_of_their_mean_size": 16.7}, "r²SCAN against HSE06": {"on_each_member's_sign": {"agree": 5, "disagree": 0}, "on_each_pair's_order": {"agree": 7, "disagree": 0, "too_close_to_tell": 3}, "mean_difference": -0.814, "mean_absolute_difference_as_percent_of_the_mean_size": 15.7, "mean_absolute_difference_in_changes_between_members_as_percent_of_their_mean_size": 10.4}}}, {"quantity": "the formation energy of charge +2, in eV, with atoms exchanged with their elements and the Fermi level at the valence edge of amorphous HfO₂", "methods_and_checks": ["Plane-wave PAW DFT, with waves that fade out about a cutoff of 510 eV and end at 561, the one k-point (¼, ¼, ¼) and 0.01 eV of Gaussian smearing. The meta-GGA r²SCAN and the screened hybrid HSE06 each relaxed all the atoms, at a fixed lattice. Each cell is a periodic stack of 200 to 350 atoms or so, and a charge's images are corrected for in a model of layered dielectrics. Each charge has the lowest form that a search found near that site with the charge kept at the defect. Where a level lies outside the stack's gap, one of its charges is only metastable, and may lie several eV over a form that gives its carrier to the bands. A layer's band edges are calculated apart, in the same functional on a k-mesh, and lined up by the potential at its inner atoms. They are the bulk material's, and lack a thin layer's confinement, though a monolayer's are those of the lone sheet. A crystal's have r²SCAN's shift from spin–orbit coupling, which nothing else has, and a glass's lie in the tails of its bands. Against 10 measured levels of dangling bonds at Si and SiC under SiO₂, HSE06 was 0.58 eV off on average (28% of the gap). That failed our check, as it did no better between like cases than predicting no change. On Si its +1/0 levels were on average 0.31 eV too low (28%), and its 0/−1 levels 0.13 eV too high (12%). On SiC those of a C adatom over a second-layer C, which may not be the measured centre, were 2.01 eV too high (62%). Against 46 measured levels of main-group defects in bulk crystals, placed in the middle of such stacks' channels, HSE06 gave a value for 43, and was 0.13 eV off on average (7% of the gap). That missed our marks, but beat predicting no change between like cases. Against 24 measured levels of transition metals placed likewise, HSE06 was 0.18 eV off on average (13% of the gap). That passed our check. Against 9 measured levels in insulators, which are less surely assigned, HSE06 gave a value for 7, and was 0.54 eV off on average (8% of the insulator's calculated gap), mostly too low. That missed our marks, but beat predicting no change between like cases. Against 36 measured valence offsets at insulators, HSE06 was 0.73 eV off on average (36% of their size), mostly too low. That missed our marks, but beat predicting no change between like cases. HSE06's isotropic hyperfine couplings were a median of 22% from 9 measured ones. That missed our marks, but beat predicting no change between like cases."], "members": [{"member": "C in place of Hf, 0.1 Å into the amorphous SiO₂ from interface 2, amorphous HfO₂ over amorphous SiO₂ (at Hf21, which was bonded to seven O)", "note": "In HSE06 these atoms have left their sites in the clean stack, by up to 2.9 Å: in charge +2, O85, O169, O208 and O216; in charge +1 and 0, C226, O85 and O169; in charge −1 and −2, C226 and O187; in charge −3 and −4, C226. The energies and levels of such a charge include that rearrangement. In charge −3 the atoms ended in different forms in HSE06 and r²SCAN, so part of their difference is one of structure. In HSE06's charge +2, 0 and −2 the stack has rebonded well beyond the defect, and an atom over 5 Å away has moved by over 1 Å. Its energy and levels include that rearrangement. In HSE06's charge +2 the stack's own anions have bonded to each other (O170–O214), which takes two holes. A level that makes such a bond may be the stack's own, and the search reaches it beside only some defects. In HSE06's charge +2, 0, −1, −2, −3 and −4 the atoms that have moved or rebonded reach nearly or right across the cell, so that form may need its own periodic images. ", "HSE06": 5.54, "HISS": 5.04, "r²SCAN": 7.68}, {"member": "Ge in place of Hf, 0.1 Å into the amorphous HfO₂ from interface 2, amorphous HfO₂ over amorphous SiO₂ (at Hf21, which was bonded to seven O)", "note": "In HSE06 these atoms have left their sites in the clean stack, by up to 2.3 Å: in charge +2, O187; in charge −2, Ge226. The energies and levels of such a charge include that rearrangement. In HSE06's charge +2 the stack's own anions have bonded to each other (O187–O203), which takes two holes. A level that makes such a bond may be the stack's own, and the search reaches it beside only some defects. In HSE06's charge +1 and −2 the atoms that have moved or rebonded reach nearly or right across the cell, so that form may need its own periodic images. ", "HSE06": 4.59, "HISS": 4.04, "r²SCAN": 6.53}, {"member": "Si in place of Hf, 0.3 Å into the amorphous HfO₂ from interface 2, amorphous HfO₂ over amorphous SiO₂ (at Hf21, which was bonded to seven O)", "note": "In HSE06's charge +2 the stack's own anions have bonded to each other (O102–O115), which takes two holes. A level that makes such a bond may be the stack's own, and the search reaches it beside only some defects. In HSE06's charge +2, +1, 0 and −1 the atoms that have moved or rebonded reach nearly or right across the cell, so that form may need its own periodic images. ", "HSE06": 0.87, "HISS": 0.15, "r²SCAN": 2.73}, {"member": "W in place of Hf, 0.3 Å into the amorphous HfO₂ from interface 2, amorphous HfO₂ over amorphous SiO₂ (at Hf21, which was bonded to seven O)", "note": "In HSE06 these atoms have left their sites in the clean stack, by up to 1.8 Å: in charge −2, −3 and −4, O170. The energies and levels of such a charge include that rearrangement. In charge +2 the atoms ended in different forms in HSE06 and r²SCAN, so part of their difference is one of structure. In HSE06's charge −2, −3 and −4 the stack has rebonded well beyond the defect, and an atom over 5 Å away has moved by over 1 Å. Its energy and levels include that rearrangement. In a cell of twice the area, charge +1 relaxed to other bonds, which is part of its change there. In HSE06's charge +2, −2, −3 and −4 the atoms that have moved or rebonded reach nearly or right across the cell, so that form may need its own periodic images. ", "HSE06": 0.43, "HISS": -0.25, "r²SCAN": 1.87}], "agreement": {"margin": 0.05, "all methods": {"on_each_member's_sign": {"agree": 3, "disagree": 1}, "on_each_pair's_order": {"agree": 6, "disagree": 0}}, "HISS against HSE06": {"on_each_member's_sign": {"agree": 3, "disagree": 1}, "on_each_pair's_order": {"agree": 6, "disagree": 0}, "mean_difference": -0.612, "mean_absolute_difference_as_percent_of_the_mean_size": 21.4, "mean_absolute_difference_in_changes_between_members_as_percent_of_their_mean_size": 4.1}, "r²SCAN against HSE06": {"on_each_member's_sign": {"agree": 4, "disagree": 0}, "on_each_pair's_order": {"agree": 6, "disagree": 0}, "mean_difference": 1.84, "mean_absolute_difference_as_percent_of_the_mean_size": 64.6, "mean_absolute_difference_in_changes_between_members_as_percent_of_their_mean_size": 11.4}}}, {"quantity": "the formation energy of charge +1, in eV, with atoms exchanged with their elements and the Fermi level at the valence edge of amorphous HfO₂", "methods_and_checks": ["Plane-wave PAW DFT, with waves that fade out about a cutoff of 510 eV and end at 561, the one k-point (¼, ¼, ¼) and 0.01 eV of Gaussian smearing. The meta-GGA r²SCAN and the screened hybrid HSE06 each relaxed all the atoms, at a fixed lattice. Each cell is a periodic stack of 200 to 350 atoms or so, and a charge's images are corrected for in a model of layered dielectrics. Each charge has the lowest form that a search found near that site with the charge kept at the defect. Where a level lies outside the stack's gap, one of its charges is only metastable, and may lie several eV over a form that gives its carrier to the bands. A layer's band edges are calculated apart, in the same functional on a k-mesh, and lined up by the potential at its inner atoms. They are the bulk material's, and lack a thin layer's confinement, though a monolayer's are those of the lone sheet. A crystal's have r²SCAN's shift from spin–orbit coupling, which nothing else has, and a glass's lie in the tails of its bands. Against 10 measured levels of dangling bonds at Si and SiC under SiO₂, HSE06 was 0.58 eV off on average (28% of the gap). That failed our check, as it did no better between like cases than predicting no change. On Si its +1/0 levels were on average 0.31 eV too low (28%), and its 0/−1 levels 0.13 eV too high (12%). On SiC those of a C adatom over a second-layer C, which may not be the measured centre, were 2.01 eV too high (62%). Against 46 measured levels of main-group defects in bulk crystals, placed in the middle of such stacks' channels, HSE06 gave a value for 43, and was 0.13 eV off on average (7% of the gap). That missed our marks, but beat predicting no change between like cases. Against 24 measured levels of transition metals placed likewise, HSE06 was 0.18 eV off on average (13% of the gap). That passed our check. Against 9 measured levels in insulators, which are less surely assigned, HSE06 gave a value for 7, and was 0.54 eV off on average (8% of the insulator's calculated gap), mostly too low. That missed our marks, but beat predicting no change between like cases. Against 36 measured valence offsets at insulators, HSE06 was 0.73 eV off on average (36% of their size), mostly too low. That missed our marks, but beat predicting no change between like cases. HSE06's isotropic hyperfine couplings were a median of 22% from 9 measured ones. That missed our marks, but beat predicting no change between like cases."], "members": [{"member": "C in place of Hf, 0.1 Å into the amorphous SiO₂ from interface 2, amorphous HfO₂ over amorphous SiO₂ (at Hf21, which was bonded to seven O)", "note": "In HSE06 these atoms have left their sites in the clean stack, by up to 2.9 Å: in charge +2, O85, O169, O208 and O216; in charge +1 and 0, C226, O85 and O169; in charge −1 and −2, C226 and O187; in charge −3 and −4, C226. The energies and levels of such a charge include that rearrangement. In charge −3 the atoms ended in different forms in HSE06 and r²SCAN, so part of their difference is one of structure. In HSE06's charge +2, 0 and −2 the stack has rebonded well beyond the defect, and an atom over 5 Å away has moved by over 1 Å. Its energy and levels include that rearrangement. In HSE06's charge +2 the stack's own anions have bonded to each other (O170–O214), which takes two holes. A level that makes such a bond may be the stack's own, and the search reaches it beside only some defects. In HSE06's charge +2, 0, −1, −2, −3 and −4 the atoms that have moved or rebonded reach nearly or right across the cell, so that form may need its own periodic images. ", "HSE06": 7.08, "HISS": 7.26, "r²SCAN": 8.09}, {"member": "Ge in place of Hf, 0.1 Å into the amorphous HfO₂ from interface 2, amorphous HfO₂ over amorphous SiO₂ (at Hf21, which was bonded to seven O)", "note": "In HSE06 these atoms have left their sites in the clean stack, by up to 2.3 Å: in charge +2, O187; in charge −2, Ge226. The energies and levels of such a charge include that rearrangement. In HSE06's charge +2 the stack's own anions have bonded to each other (O187–O203), which takes two holes. A level that makes such a bond may be the stack's own, and the search reaches it beside only some defects. In HSE06's charge +1 and −2 the atoms that have moved or rebonded reach nearly or right across the cell, so that form may need its own periodic images. ", "HSE06": 6.44, "HISS": 6.46, "r²SCAN": 7.37}, {"member": "Nb in place of Hf, 0.2 Å into the amorphous HfO₂ from interface 2, amorphous HfO₂ over amorphous SiO₂ (at Hf21, which was bonded to seven O)", "note": "In HSE06 these atoms have left their sites in the clean stack, by up to 1.8 Å: in charge −3 and −4, O170. The energies and levels of such a charge include that rearrangement. In charge −2 the atoms ended in different forms in HSE06 and r²SCAN, so part of their difference is one of structure. In HSE06's charge −3 and −4 the stack has rebonded well beyond the defect, and an atom over 5 Å away has moved by over 1 Å. Its energy and levels include that rearrangement. A cell of twice the area moves HSE06's energy of charge −2 by +0.20 eV, so the values aren't converged to better than that. In HSE06's charge −1, −3 and −4 the atoms that have moved or rebonded reach nearly or right across the cell, so that form may need its own periodic images. ", "HSE06": 0.06, "HISS": -0.41, "r²SCAN": 0.84}, {"member": "Sc in place of Hf, 0.0 Å into the amorphous HfO₂ from interface 2, amorphous HfO₂ over amorphous SiO₂ (at Hf21, which was bonded to seven O)", "note": "In HSE06's charge +1 the stack's own anions have bonded to each other (O75–O115), which takes two holes. A level that makes such a bond may be the stack's own, and the search reaches it beside only some defects. ", "HSE06": 1.63, "HISS": 1.3}, {"member": "Si in place of Hf, 0.3 Å into the amorphous HfO₂ from interface 2, amorphous HfO₂ over amorphous SiO₂ (at Hf21, which was bonded to seven O)", "note": "In HSE06's charge +2 the stack's own anions have bonded to each other (O102–O115), which takes two holes. A level that makes such a bond may be the stack's own, and the search reaches it beside only some defects. In HSE06's charge +2, +1, 0 and −1 the atoms that have moved or rebonded reach nearly or right across the cell, so that form may need its own periodic images. ", "HSE06": 2.41, "HISS": 2.2, "r²SCAN": 3.21}, {"member": "Ta in place of Hf, 0.1 Å into the amorphous HfO₂ from interface 2, amorphous HfO₂ over amorphous SiO₂ (at Hf21, which was bonded to seven O)", "note": "In HSE06 these atoms have left their sites in the clean stack, by up to 3.6 Å: in charge +1, 0 and −1, O216; in charge −2 and −3, O170; in charge −4, O170 and O187. The energies and levels of such a charge include that rearrangement. In HSE06's charge −2, −3 and −4 the stack has rebonded well beyond the defect, and an atom over 5 Å away has moved by over 1 Å. Its energy and levels include that rearrangement. In HSE06's charge −2, −3 and −4 the atoms that have moved or rebonded reach nearly or right across the cell, so that form may need its own periodic images. ", "HSE06": -1.13, "HISS": -1.65, "r²SCAN": -0.3}, {"member": "W in place of Hf, 0.3 Å into the amorphous HfO₂ from interface 2, amorphous HfO₂ over amorphous SiO₂ (at Hf21, which was bonded to seven O)", "note": "In HSE06 these atoms have left their sites in the clean stack, by up to 1.8 Å: in charge −2, −3 and −4, O170. The energies and levels of such a charge include that rearrangement. In charge +2 the atoms ended in different forms in HSE06 and r²SCAN, so part of their difference is one of structure. In HSE06's charge −2, −3 and −4 the stack has rebonded well beyond the defect, and an atom over 5 Å away has moved by over 1 Å. Its energy and levels include that rearrangement. In a cell of twice the area, charge +1 relaxed to other bonds, which is part of its change there. In HSE06's charge +2, −2, −3 and −4 the atoms that have moved or rebonded reach nearly or right across the cell, so that form may need its own periodic images. ", "HSE06": 2.99, "HISS": 2.62, "r²SCAN": 3.74}], "agreement": {"margin": 0.05, "all methods": {"on_each_member's_sign": {"agree": 6, "disagree": 1}, "on_each_pair's_order": {"agree": 21, "disagree": 0}}, "HISS against HSE06": {"on_each_member's_sign": {"agree": 6, "disagree": 1}, "on_each_pair's_order": {"agree": 21, "disagree": 0}, "mean_difference": -0.243, "mean_absolute_difference_as_percent_of_the_mean_size": 9.7, "mean_absolute_difference_in_changes_between_members_as_percent_of_their_mean_size": 8.4}, "r²SCAN against HSE06": {"on_each_member's_sign": {"agree": 6, "disagree": 0}, "on_each_pair's_order": {"agree": 15, "disagree": 0}, "mean_difference": 0.85, "mean_absolute_difference_as_percent_of_the_mean_size": 25.4, "mean_absolute_difference_in_changes_between_members_as_percent_of_their_mean_size": 2.9}}}, {"quantity": "the formation energy of charge −2, in eV, with atoms exchanged with their elements and the Fermi level at the valence edge of amorphous HfO₂", "methods_and_checks": ["Plane-wave PAW DFT, with waves that fade out about a cutoff of 510 eV and end at 561, the one k-point (¼, ¼, ¼) and 0.01 eV of Gaussian smearing. The meta-GGA r²SCAN and the screened hybrid HSE06 each relaxed all the atoms, at a fixed lattice. Each cell is a periodic stack of 200 to 350 atoms or so, and a charge's images are corrected for in a model of layered dielectrics. Each charge has the lowest form that a search found near that site with the charge kept at the defect. Where a level lies outside the stack's gap, one of its charges is only metastable, and may lie several eV over a form that gives its carrier to the bands. A layer's band edges are calculated apart, in the same functional on a k-mesh, and lined up by the potential at its inner atoms. They are the bulk material's, and lack a thin layer's confinement, though a monolayer's are those of the lone sheet. A crystal's have r²SCAN's shift from spin–orbit coupling, which nothing else has, and a glass's lie in the tails of its bands. Against 10 measured levels of dangling bonds at Si and SiC under SiO₂, HSE06 was 0.58 eV off on average (28% of the gap). That failed our check, as it did no better between like cases than predicting no change. On Si its +1/0 levels were on average 0.31 eV too low (28%), and its 0/−1 levels 0.13 eV too high (12%). On SiC those of a C adatom over a second-layer C, which may not be the measured centre, were 2.01 eV too high (62%). Against 46 measured levels of main-group defects in bulk crystals, placed in the middle of such stacks' channels, HSE06 gave a value for 43, and was 0.13 eV off on average (7% of the gap). That missed our marks, but beat predicting no change between like cases. Against 24 measured levels of transition metals placed likewise, HSE06 was 0.18 eV off on average (13% of the gap). That passed our check. Against 9 measured levels in insulators, which are less surely assigned, HSE06 gave a value for 7, and was 0.54 eV off on average (8% of the insulator's calculated gap), mostly too low. That missed our marks, but beat predicting no change between like cases. Against 36 measured valence offsets at insulators, HSE06 was 0.73 eV off on average (36% of their size), mostly too low. That missed our marks, but beat predicting no change between like cases. HSE06's isotropic hyperfine couplings were a median of 22% from 9 measured ones. That missed our marks, but beat predicting no change between like cases."], "members": [{"member": "C in place of Hf, 0.1 Å into the amorphous SiO₂ from interface 2, amorphous HfO₂ over amorphous SiO₂ (at Hf21, which was bonded to seven O)", "note": "In HSE06 these atoms have left their sites in the clean stack, by up to 2.9 Å: in charge +2, O85, O169, O208 and O216; in charge +1 and 0, C226, O85 and O169; in charge −1 and −2, C226 and O187; in charge −3 and −4, C226. The energies and levels of such a charge include that rearrangement. In charge −3 the atoms ended in different forms in HSE06 and r²SCAN, so part of their difference is one of structure. In HSE06's charge +2, 0 and −2 the stack has rebonded well beyond the defect, and an atom over 5 Å away has moved by over 1 Å. Its energy and levels include that rearrangement. In HSE06's charge +2 the stack's own anions have bonded to each other (O170–O214), which takes two holes. A level that makes such a bond may be the stack's own, and the search reaches it beside only some defects. In HSE06's charge +2, 0, −1, −2, −3 and −4 the atoms that have moved or rebonded reach nearly or right across the cell, so that form may need its own periodic images. ", "HSE06": 15.21, "HISS": 16.92, "r²SCAN": 13.94}, {"member": "Ge in place of Hf, 0.1 Å into the amorphous HfO₂ from interface 2, amorphous HfO₂ over amorphous SiO₂ (at Hf21, which was bonded to seven O)", "note": "In HSE06 these atoms have left their sites in the clean stack, by up to 2.3 Å: in charge +2, O187; in charge −2, Ge226. The energies and levels of such a charge include that rearrangement. In HSE06's charge +2 the stack's own anions have bonded to each other (O187–O203), which takes two holes. A level that makes such a bond may be the stack's own, and the search reaches it beside only some defects. In HSE06's charge +1 and −2 the atoms that have moved or rebonded reach nearly or right across the cell, so that form may need its own periodic images. ", "HSE06": 12.65, "HISS": 14.25, "r²SCAN": 11.17}, {"member": "Mg in place of Hf, 0.2 Å into the amorphous SiO₂ from interface 2, amorphous HfO₂ over amorphous SiO₂ (at Hf21, which was bonded to seven O)", "note": "In HSE06 these atoms have left their sites in the clean stack, by up to 1.6 Å: in charge 0, O187. The energies and levels of such a charge include that rearrangement. In HSE06's charge 0 the stack's own anions have bonded to each other (O187–O203), which takes two holes. A level that makes such a bond may be the stack's own, and the search reaches it beside only some defects. In HSE06's charge 0 and −2 the atoms that have moved or rebonded reach nearly or right across the cell, so that form may need its own periodic images. ", "HSE06": 8.81, "HISS": 10.11, "r²SCAN": 7.22}, {"member": "Nb in place of Hf, 0.2 Å into the amorphous HfO₂ from interface 2, amorphous HfO₂ over amorphous SiO₂ (at Hf21, which was bonded to seven O)", "note": "In HSE06 these atoms have left their sites in the clean stack, by up to 1.8 Å: in charge −3 and −4, O170. The energies and levels of such a charge include that rearrangement. In charge −2 the atoms ended in different forms in HSE06 and r²SCAN, so part of their difference is one of structure. In HSE06's charge −3 and −4 the stack has rebonded well beyond the defect, and an atom over 5 Å away has moved by over 1 Å. Its energy and levels include that rearrangement. A cell of twice the area moves HSE06's energy of charge −2 by +0.20 eV, so the values aren't converged to better than that. In HSE06's charge −1, −3 and −4 the atoms that have moved or rebonded reach nearly or right across the cell, so that form may need its own periodic images. ", "HSE06": 12.02, "HISS": 13.03, "r²SCAN": 10.48}, {"member": "Si in place of Hf, 0.3 Å into the amorphous HfO₂ from interface 2, amorphous HfO₂ over amorphous SiO₂ (at Hf21, which was bonded to seven O)", "note": "In HSE06's charge +2 the stack's own anions have bonded to each other (O102–O115), which takes two holes. A level that makes such a bond may be the stack's own, and the search reaches it beside only some defects. In HSE06's charge +2, +1, 0 and −1 the atoms that have moved or rebonded reach nearly or right across the cell, so that form may need its own periodic images. ", "HSE06": 12.89, "HISS": 14.5, "r²SCAN": 11.45}, {"member": "Ta in place of Hf, 0.1 Å into the amorphous HfO₂ from interface 2, amorphous HfO₂ over amorphous SiO₂ (at Hf21, which was bonded to seven O)", "note": "In HSE06 these atoms have left their sites in the clean stack, by up to 3.6 Å: in charge +1, 0 and −1, O216; in charge −2 and −3, O170; in charge −4, O170 and O187. The energies and levels of such a charge include that rearrangement. In HSE06's charge −2, −3 and −4 the stack has rebonded well beyond the defect, and an atom over 5 Å away has moved by over 1 Å. Its energy and levels include that rearrangement. In HSE06's charge −2, −3 and −4 the atoms that have moved or rebonded reach nearly or right across the cell, so that form may need its own periodic images. ", "HSE06": 12.06, "HISS": 13.36, "r²SCAN": 10.48}, {"member": "Ti in place of Hf, 0.4 Å into the amorphous HfO₂ from interface 2, amorphous HfO₂ over amorphous SiO₂ (at Hf21, which was bonded to seven O)", "note": "In HSE06 these atoms have left their sites in the clean stack, by up to 1.9 Å: in charge −3 and −4, O170. The energies and levels of such a charge include that rearrangement. In HSE06's charge −3 and −4 the stack has rebonded well beyond the defect, and an atom over 5 Å away has moved by over 1 Å. Its energy and levels include that rearrangement. In HSE06's charge −1, −3 and −4 the atoms that have moved or rebonded reach nearly or right across the cell, so that form may need its own periodic images. ", "HSE06": 9.43, "HISS": 10.15, "r²SCAN": 8.3}, {"member": "W in place of Hf, 0.3 Å into the amorphous HfO₂ from interface 2, amorphous HfO₂ over amorphous SiO₂ (at Hf21, which was bonded to seven O)", "note": "In HSE06 these atoms have left their sites in the clean stack, by up to 1.8 Å: in charge −2, −3 and −4, O170. The energies and levels of such a charge include that rearrangement. In charge +2 the atoms ended in different forms in HSE06 and r²SCAN, so part of their difference is one of structure. In HSE06's charge −2, −3 and −4 the stack has rebonded well beyond the defect, and an atom over 5 Å away has moved by over 1 Å. Its energy and levels include that rearrangement. In a cell of twice the area, charge +1 relaxed to other bonds, which is part of its change there. In HSE06's charge +2, −2, −3 and −4 the atoms that have moved or rebonded reach nearly or right across the cell, so that form may need its own periodic images. ", "HSE06": 14.51, "HISS": 15.85, "r²SCAN": 12.88}], "agreement": {"margin": 0.05, "all methods": {"on_each_member's_sign": {"agree": 8, "disagree": 0}, "on_each_pair's_order": {"agree": 26, "disagree": 0, "too_close_to_tell": 2}}, "HISS against HSE06": {"on_each_member's_sign": {"agree": 8, "disagree": 0}, "on_each_pair's_order": {"agree": 26, "disagree": 0, "too_close_to_tell": 2}, "mean_difference": 1.32, "mean_absolute_difference_as_percent_of_the_mean_size": 10.9, "mean_absolute_difference_in_changes_between_members_as_percent_of_their_mean_size": 14.8}, "r²SCAN against HSE06": {"on_each_member's_sign": {"agree": 8, "disagree": 0}, "on_each_pair's_order": {"agree": 27, "disagree": 0, "too_close_to_tell": 1}, "mean_difference": -1.46, "mean_absolute_difference_as_percent_of_the_mean_size": 11.9, "mean_absolute_difference_in_changes_between_members_as_percent_of_their_mean_size": 7.6}}}, {"quantity": "the formation energy of charge −3, in eV, with atoms exchanged with their elements and the Fermi level at the valence edge of amorphous HfO₂", "methods_and_checks": ["Plane-wave PAW DFT, with waves that fade out about a cutoff of 510 eV and end at 561, the one k-point (¼, ¼, ¼) and 0.01 eV of Gaussian smearing. The meta-GGA r²SCAN and the screened hybrid HSE06 each relaxed all the atoms, at a fixed lattice. Each cell is a periodic stack of 200 to 350 atoms or so, and a charge's images are corrected for in a model of layered dielectrics. Each charge has the lowest form that a search found near that site with the charge kept at the defect. Where a level lies outside the stack's gap, one of its charges is only metastable, and may lie several eV over a form that gives its carrier to the bands. A layer's band edges are calculated apart, in the same functional on a k-mesh, and lined up by the potential at its inner atoms. They are the bulk material's, and lack a thin layer's confinement, though a monolayer's are those of the lone sheet. A crystal's have r²SCAN's shift from spin–orbit coupling, which nothing else has, and a glass's lie in the tails of its bands. Against 10 measured levels of dangling bonds at Si and SiC under SiO₂, HSE06 was 0.58 eV off on average (28% of the gap). That failed our check, as it did no better between like cases than predicting no change. On Si its +1/0 levels were on average 0.31 eV too low (28%), and its 0/−1 levels 0.13 eV too high (12%). On SiC those of a C adatom over a second-layer C, which may not be the measured centre, were 2.01 eV too high (62%). Against 46 measured levels of main-group defects in bulk crystals, placed in the middle of such stacks' channels, HSE06 gave a value for 43, and was 0.13 eV off on average (7% of the gap). That missed our marks, but beat predicting no change between like cases. Against 24 measured levels of transition metals placed likewise, HSE06 was 0.18 eV off on average (13% of the gap). That passed our check. Against 9 measured levels in insulators, which are less surely assigned, HSE06 gave a value for 7, and was 0.54 eV off on average (8% of the insulator's calculated gap), mostly too low. That missed our marks, but beat predicting no change between like cases. Against 36 measured valence offsets at insulators, HSE06 was 0.73 eV off on average (36% of their size), mostly too low. That missed our marks, but beat predicting no change between like cases. HSE06's isotropic hyperfine couplings were a median of 22% from 9 measured ones. That missed our marks, but beat predicting no change between like cases."], "members": [{"member": "C in place of Hf, 0.1 Å into the amorphous SiO₂ from interface 2, amorphous HfO₂ over amorphous SiO₂ (at Hf21, which was bonded to seven O)", "note": "In HSE06 these atoms have left their sites in the clean stack, by up to 2.9 Å: in charge +2, O85, O169, O208 and O216; in charge +1 and 0, C226, O85 and O169; in charge −1 and −2, C226 and O187; in charge −3 and −4, C226. The energies and levels of such a charge include that rearrangement. In charge −3 the atoms ended in different forms in HSE06 and r²SCAN, so part of their difference is one of structure. In HSE06's charge +2, 0 and −2 the stack has rebonded well beyond the defect, and an atom over 5 Å away has moved by over 1 Å. Its energy and levels include that rearrangement. In HSE06's charge +2 the stack's own anions have bonded to each other (O170–O214), which takes two holes. A level that makes such a bond may be the stack's own, and the search reaches it beside only some defects. In HSE06's charge +2, 0, −1, −2, −3 and −4 the atoms that have moved or rebonded reach nearly or right across the cell, so that form may need its own periodic images. ", "HSE06": 20.51, "HISS": 22.86, "r²SCAN": 18.25}, {"member": "Nb in place of Hf, 0.2 Å into the amorphous HfO₂ from interface 2, amorphous HfO₂ over amorphous SiO₂ (at Hf21, which was bonded to seven O)", "note": "In HSE06 these atoms have left their sites in the clean stack, by up to 1.8 Å: in charge −3 and −4, O170. The energies and levels of such a charge include that rearrangement. In charge −2 the atoms ended in different forms in HSE06 and r²SCAN, so part of their difference is one of structure. In HSE06's charge −3 and −4 the stack has rebonded well beyond the defect, and an atom over 5 Å away has moved by over 1 Å. Its energy and levels include that rearrangement. A cell of twice the area moves HSE06's energy of charge −2 by +0.20 eV, so the values aren't converged to better than that. In HSE06's charge −1, −3 and −4 the atoms that have moved or rebonded reach nearly or right across the cell, so that form may need its own periodic images. ", "HSE06": 16.11, "HISS": 17.79, "r²SCAN": 13.83}, {"member": "Ta in place of Hf, 0.1 Å into the amorphous HfO₂ from interface 2, amorphous HfO₂ over amorphous SiO₂ (at Hf21, which was bonded to seven O)", "note": "In HSE06 these atoms have left their sites in the clean stack, by up to 3.6 Å: in charge +1, 0 and −1, O216; in charge −2 and −3, O170; in charge −4, O170 and O187. The energies and levels of such a charge include that rearrangement. In HSE06's charge −2, −3 and −4 the stack has rebonded well beyond the defect, and an atom over 5 Å away has moved by over 1 Å. Its energy and levels include that rearrangement. In HSE06's charge −2, −3 and −4 the atoms that have moved or rebonded reach nearly or right across the cell, so that form may need its own periodic images. ", "HSE06": 16.69, "HISS": 18.58, "r²SCAN": 14.32}, {"member": "Ti in place of Hf, 0.4 Å into the amorphous HfO₂ from interface 2, amorphous HfO₂ over amorphous SiO₂ (at Hf21, which was bonded to seven O)", "note": "In HSE06 these atoms have left their sites in the clean stack, by up to 1.9 Å: in charge −3 and −4, O170. The energies and levels of such a charge include that rearrangement. In HSE06's charge −3 and −4 the stack has rebonded well beyond the defect, and an atom over 5 Å away has moved by over 1 Å. Its energy and levels include that rearrangement. In HSE06's charge −1, −3 and −4 the atoms that have moved or rebonded reach nearly or right across the cell, so that form may need its own periodic images. ", "HSE06": 14.08, "HISS": 15.68, "r²SCAN": 12.04}, {"member": "W in place of Hf, 0.3 Å into the amorphous HfO₂ from interface 2, amorphous HfO₂ over amorphous SiO₂ (at Hf21, which was bonded to seven O)", "note": "In HSE06 these atoms have left their sites in the clean stack, by up to 1.8 Å: in charge −2, −3 and −4, O170. The energies and levels of such a charge include that rearrangement. In charge +2 the atoms ended in different forms in HSE06 and r²SCAN, so part of their difference is one of structure. In HSE06's charge −2, −3 and −4 the stack has rebonded well beyond the defect, and an atom over 5 Å away has moved by over 1 Å. Its energy and levels include that rearrangement. In a cell of twice the area, charge +1 relaxed to other bonds, which is part of its change there. In HSE06's charge +2, −2, −3 and −4 the atoms that have moved or rebonded reach nearly or right across the cell, so that form may need its own periodic images. ", "HSE06": 18.87, "HISS": 20.86, "r²SCAN": 16.47}], "agreement": {"margin": 0.05, "all methods": {"on_each_member's_sign": {"agree": 5, "disagree": 0}, "on_each_pair's_order": {"agree": 10, "disagree": 0}}, "HISS against HSE06": {"on_each_member's_sign": {"agree": 5, "disagree": 0}, "on_each_pair's_order": {"agree": 10, "disagree": 0}, "mean_difference": 1.9, "mean_absolute_difference_as_percent_of_the_mean_size": 11.0, "mean_absolute_difference_in_changes_between_members_as_percent_of_their_mean_size": 11.6}, "r²SCAN against HSE06": {"on_each_member's_sign": {"agree": 5, "disagree": 0}, "on_each_pair's_order": {"agree": 10, "disagree": 0}, "mean_difference": -2.27, "mean_absolute_difference_as_percent_of_the_mean_size": 13.2, "mean_absolute_difference_in_changes_between_members_as_percent_of_their_mean_size": 5.3}}}, {"quantity": "the formation energy of charge −4, in eV, with atoms exchanged with their elements and the Fermi level at the valence edge of amorphous HfO₂", "methods_and_checks": ["Plane-wave PAW DFT, with waves that fade out about a cutoff of 510 eV and end at 561, the one k-point (¼, ¼, ¼) and 0.01 eV of Gaussian smearing. The meta-GGA r²SCAN and the screened hybrid HSE06 each relaxed all the atoms, at a fixed lattice. Each cell is a periodic stack of 200 to 350 atoms or so, and a charge's images are corrected for in a model of layered dielectrics. Each charge has the lowest form that a search found near that site with the charge kept at the defect. Where a level lies outside the stack's gap, one of its charges is only metastable, and may lie several eV over a form that gives its carrier to the bands. A layer's band edges are calculated apart, in the same functional on a k-mesh, and lined up by the potential at its inner atoms. They are the bulk material's, and lack a thin layer's confinement, though a monolayer's are those of the lone sheet. A crystal's have r²SCAN's shift from spin–orbit coupling, which nothing else has, and a glass's lie in the tails of its bands. Against 10 measured levels of dangling bonds at Si and SiC under SiO₂, HSE06 was 0.58 eV off on average (28% of the gap). That failed our check, as it did no better between like cases than predicting no change. On Si its +1/0 levels were on average 0.31 eV too low (28%), and its 0/−1 levels 0.13 eV too high (12%). On SiC those of a C adatom over a second-layer C, which may not be the measured centre, were 2.01 eV too high (62%). Against 46 measured levels of main-group defects in bulk crystals, placed in the middle of such stacks' channels, HSE06 gave a value for 43, and was 0.13 eV off on average (7% of the gap). That missed our marks, but beat predicting no change between like cases. Against 24 measured levels of transition metals placed likewise, HSE06 was 0.18 eV off on average (13% of the gap). That passed our check. Against 9 measured levels in insulators, which are less surely assigned, HSE06 gave a value for 7, and was 0.54 eV off on average (8% of the insulator's calculated gap), mostly too low. That missed our marks, but beat predicting no change between like cases. Against 36 measured valence offsets at insulators, HSE06 was 0.73 eV off on average (36% of their size), mostly too low. That missed our marks, but beat predicting no change between like cases. HSE06's isotropic hyperfine couplings were a median of 22% from 9 measured ones. That missed our marks, but beat predicting no change between like cases."], "members": [{"member": "C in place of Hf, 0.1 Å into the amorphous SiO₂ from interface 2, amorphous HfO₂ over amorphous SiO₂ (at Hf21, which was bonded to seven O)", "note": "In HSE06 these atoms have left their sites in the clean stack, by up to 2.9 Å: in charge +2, O85, O169, O208 and O216; in charge +1 and 0, C226, O85 and O169; in charge −1 and −2, C226 and O187; in charge −3 and −4, C226. The energies and levels of such a charge include that rearrangement. In charge −3 the atoms ended in different forms in HSE06 and r²SCAN, so part of their difference is one of structure. In HSE06's charge +2, 0 and −2 the stack has rebonded well beyond the defect, and an atom over 5 Å away has moved by over 1 Å. Its energy and levels include that rearrangement. In HSE06's charge +2 the stack's own anions have bonded to each other (O170–O214), which takes two holes. A level that makes such a bond may be the stack's own, and the search reaches it beside only some defects. In HSE06's charge +2, 0, −1, −2, −3 and −4 the atoms that have moved or rebonded reach nearly or right across the cell, so that form may need its own periodic images. ", "HSE06": 24.72, "HISS": 27.71, "r²SCAN": 21.67}, {"member": "Nb in place of Hf, 0.2 Å into the amorphous HfO₂ from interface 2, amorphous HfO₂ over amorphous SiO₂ (at Hf21, which was bonded to seven O)", "note": "In HSE06 these atoms have left their sites in the clean stack, by up to 1.8 Å: in charge −3 and −4, O170. The energies and levels of such a charge include that rearrangement. In charge −2 the atoms ended in different forms in HSE06 and r²SCAN, so part of their difference is one of structure. In HSE06's charge −3 and −4 the stack has rebonded well beyond the defect, and an atom over 5 Å away has moved by over 1 Å. Its energy and levels include that rearrangement. A cell of twice the area moves HSE06's energy of charge −2 by +0.20 eV, so the values aren't converged to better than that. In HSE06's charge −1, −3 and −4 the atoms that have moved or rebonded reach nearly or right across the cell, so that form may need its own periodic images. ", "HSE06": 21.59, "HISS": 24.07, "r²SCAN": 18.47}, {"member": "Ta in place of Hf, 0.1 Å into the amorphous HfO₂ from interface 2, amorphous HfO₂ over amorphous SiO₂ (at Hf21, which was bonded to seven O)", "note": "In HSE06 these atoms have left their sites in the clean stack, by up to 3.6 Å: in charge +1, 0 and −1, O216; in charge −2 and −3, O170; in charge −4, O170 and O187. The energies and levels of such a charge include that rearrangement. In HSE06's charge −2, −3 and −4 the stack has rebonded well beyond the defect, and an atom over 5 Å away has moved by over 1 Å. Its energy and levels include that rearrangement. In HSE06's charge −2, −3 and −4 the atoms that have moved or rebonded reach nearly or right across the cell, so that form may need its own periodic images. ", "HSE06": 22.19, "HISS": 25.05, "r²SCAN": 18.94}, {"member": "Ti in place of Hf, 0.4 Å into the amorphous HfO₂ from interface 2, amorphous HfO₂ over amorphous SiO₂ (at Hf21, which was bonded to seven O)", "note": "In HSE06 these atoms have left their sites in the clean stack, by up to 1.9 Å: in charge −3 and −4, O170. The energies and levels of such a charge include that rearrangement. In HSE06's charge −3 and −4 the stack has rebonded well beyond the defect, and an atom over 5 Å away has moved by over 1 Å. Its energy and levels include that rearrangement. In HSE06's charge −1, −3 and −4 the atoms that have moved or rebonded reach nearly or right across the cell, so that form may need its own periodic images. ", "HSE06": 19.28, "HISS": 21.44, "r²SCAN": 16.48}, {"member": "W in place of Hf, 0.3 Å into the amorphous HfO₂ from interface 2, amorphous HfO₂ over amorphous SiO₂ (at Hf21, which was bonded to seven O)", "note": "In HSE06 these atoms have left their sites in the clean stack, by up to 1.8 Å: in charge −2, −3 and −4, O170. The energies and levels of such a charge include that rearrangement. In charge +2 the atoms ended in different forms in HSE06 and r²SCAN, so part of their difference is one of structure. In HSE06's charge −2, −3 and −4 the stack has rebonded well beyond the defect, and an atom over 5 Å away has moved by over 1 Å. Its energy and levels include that rearrangement. In a cell of twice the area, charge +1 relaxed to other bonds, which is part of its change there. In HSE06's charge +2, −2, −3 and −4 the atoms that have moved or rebonded reach nearly or right across the cell, so that form may need its own periodic images. ", "HSE06": 24.37, "HISS": 27.13, "r²SCAN": 21.16}], "agreement": {"margin": 0.05, "all methods": {"on_each_member's_sign": {"agree": 5, "disagree": 0}, "on_each_pair's_order": {"agree": 10, "disagree": 0}}, "HISS against HSE06": {"on_each_member's_sign": {"agree": 5, "disagree": 0}, "on_each_pair's_order": {"agree": 10, "disagree": 0}, "mean_difference": 2.65, "mean_absolute_difference_as_percent_of_the_mean_size": 11.8, "mean_absolute_difference_in_changes_between_members_as_percent_of_their_mean_size": 14.9}, "r²SCAN against HSE06": {"on_each_member's_sign": {"agree": 5, "disagree": 0}, "on_each_pair's_order": {"agree": 10, "disagree": 0}, "mean_difference": -3.09, "mean_absolute_difference_as_percent_of_the_mean_size": 13.8, "mean_absolute_difference_in_changes_between_members_as_percent_of_their_mean_size": 7.8}}}, {"quantity": "the level −1/−3, in eV over the valence edge of amorphous HfO₂", "methods_and_checks": ["Plane-wave PAW DFT, with waves that fade out about a cutoff of 510 eV and end at 561, the one k-point (¼, ¼, ¼) and 0.01 eV of Gaussian smearing. The meta-GGA r²SCAN and the screened hybrid HSE06 each relaxed all the atoms, at a fixed lattice. Each cell is a periodic stack of 200 to 350 atoms or so, and a charge's images are corrected for in a model of layered dielectrics. Each charge has the lowest form that a search found near that site with the charge kept at the defect. Where a level lies outside the stack's gap, one of its charges is only metastable, and may lie several eV over a form that gives its carrier to the bands. A layer's band edges are calculated apart, in the same functional on a k-mesh, and lined up by the potential at its inner atoms. They are the bulk material's, and lack a thin layer's confinement, though a monolayer's are those of the lone sheet. A crystal's have r²SCAN's shift from spin–orbit coupling, which nothing else has, and a glass's lie in the tails of its bands. Against 10 measured levels of dangling bonds at Si and SiC under SiO₂, HSE06 was 0.58 eV off on average (28% of the gap). That failed our check, as it did no better between like cases than predicting no change. On Si its +1/0 levels were on average 0.31 eV too low (28%), and its 0/−1 levels 0.13 eV too high (12%). On SiC those of a C adatom over a second-layer C, which may not be the measured centre, were 2.01 eV too high (62%). Against 46 measured levels of main-group defects in bulk crystals, placed in the middle of such stacks' channels, HSE06 gave a value for 43, and was 0.13 eV off on average (7% of the gap). That missed our marks, but beat predicting no change between like cases. Against 24 measured levels of transition metals placed likewise, HSE06 was 0.18 eV off on average (13% of the gap). That passed our check. Against 9 measured levels in insulators, which are less surely assigned, HSE06 gave a value for 7, and was 0.54 eV off on average (8% of the insulator's calculated gap), mostly too low. That missed our marks, but beat predicting no change between like cases. Against 36 measured valence offsets at insulators, HSE06 was 0.73 eV off on average (36% of their size), mostly too low. That missed our marks, but beat predicting no change between like cases. HSE06's isotropic hyperfine couplings were a median of 22% from 9 measured ones. That missed our marks, but beat predicting no change between like cases."], "members": [{"member": "Nb in place of Hf, 0.2 Å into the amorphous HfO₂ from interface 2, amorphous HfO₂ over amorphous SiO₂ (at Hf21, which was bonded to seven O)", "note": "In HSE06 these atoms have left their sites in the clean stack, by up to 1.8 Å: in charge −3 and −4, O170. The energies and levels of such a charge include that rearrangement. In charge −2 the atoms ended in different forms in HSE06 and r²SCAN, so part of their difference is one of structure. In HSE06's charge −3 and −4 the stack has rebonded well beyond the defect, and an atom over 5 Å away has moved by over 1 Å. Its energy and levels include that rearrangement. A cell of twice the area moves HSE06's energy of charge −2 by +0.20 eV, so the values aren't converged to better than that. In HSE06's charge −1, −3 and −4 the atoms that have moved or rebonded reach nearly or right across the cell, so that form may need its own periodic images. ", "HSE06": 4.42, "HISS": 5.02, "TASK": 3.67, "r²SCAN": 3.57}, {"member": "Ta in place of Hf, 0.1 Å into the amorphous HfO₂ from interface 2, amorphous HfO₂ over amorphous SiO₂ (at Hf21, which was bonded to seven O)", "note": "In HSE06 these atoms have left their sites in the clean stack, by up to 3.6 Å: in charge +1, 0 and −1, O216; in charge −2 and −3, O170; in charge −4, O170 and O187. The energies and levels of such a charge include that rearrangement. In HSE06's charge −2, −3 and −4 the stack has rebonded well beyond the defect, and an atom over 5 Å away has moved by over 1 Å. Its energy and levels include that rearrangement. In HSE06's charge −2, −3 and −4 the atoms that have moved or rebonded reach nearly or right across the cell, so that form may need its own periodic images. ", "HSE06": 4.75, "HISS": 5.29, "TASK": 4.04, "r²SCAN": 3.91}, {"member": "Ti in place of Hf, 0.4 Å into the amorphous HfO₂ from interface 2, amorphous HfO₂ over amorphous SiO₂ (at Hf21, which was bonded to seven O)", "note": "In HSE06 these atoms have left their sites in the clean stack, by up to 1.9 Å: in charge −3 and −4, O170. The energies and levels of such a charge include that rearrangement. In HSE06's charge −3 and −4 the stack has rebonded well beyond the defect, and an atom over 5 Å away has moved by over 1 Å. Its energy and levels include that rearrangement. In HSE06's charge −1, −3 and −4 the atoms that have moved or rebonded reach nearly or right across the cell, so that form may need its own periodic images. ", "HSE06": 4.67, "HISS": 5.35, "TASK": 4.18, "r²SCAN": 3.83}], "agreement": {"margin": 0.05, "HISS against HSE06": {"on_each_member's_sign": {"agree": 3, "disagree": 0}, "on_each_pair's_order": {"agree": 2, "disagree": 1}, "mean_difference": 0.607, "mean_absolute_difference_as_percent_of_the_mean_size": 13.2, "mean_absolute_difference_in_changes_between_members_as_percent_of_their_mean_size": 42.4}, "TASK against HSE06": {"on_each_member's_sign": {"agree": 3, "disagree": 0}, "on_each_pair's_order": {"agree": 2, "disagree": 1}, "mean_difference": -0.65, "mean_absolute_difference_as_percent_of_the_mean_size": 14.1, "mean_absolute_difference_in_changes_between_members_as_percent_of_their_mean_size": 78.8}, "r²SCAN against HSE06": {"on_each_member's_sign": {"agree": 3, "disagree": 0}, "on_each_pair's_order": {"agree": 3, "disagree": 0}, "mean_difference": -0.843, "mean_absolute_difference_as_percent_of_the_mean_size": 18.3, "mean_absolute_difference_in_changes_between_members_as_percent_of_their_mean_size": 3.0}}}, {"quantity": "the level +1/−1, in eV over the valence edge of amorphous HfO₂", "methods_and_checks": ["Plane-wave PAW DFT, with waves that fade out about a cutoff of 510 eV and end at 561, the one k-point (¼, ¼, ¼) and 0.01 eV of Gaussian smearing. The meta-GGA r²SCAN and the screened hybrid HSE06 each relaxed all the atoms, at a fixed lattice. Each cell is a periodic stack of 200 to 350 atoms or so, and a charge's images are corrected for in a model of layered dielectrics. Each charge has the lowest form that a search found near that site with the charge kept at the defect. Where a level lies outside the stack's gap, one of its charges is only metastable, and may lie several eV over a form that gives its carrier to the bands. A layer's band edges are calculated apart, in the same functional on a k-mesh, and lined up by the potential at its inner atoms. They are the bulk material's, and lack a thin layer's confinement, though a monolayer's are those of the lone sheet. A crystal's have r²SCAN's shift from spin–orbit coupling, which nothing else has, and a glass's lie in the tails of its bands. Against 10 measured levels of dangling bonds at Si and SiC under SiO₂, HSE06 was 0.58 eV off on average (28% of the gap). That failed our check, as it did no better between like cases than predicting no change. On Si its +1/0 levels were on average 0.31 eV too low (28%), and its 0/−1 levels 0.13 eV too high (12%). On SiC those of a C adatom over a second-layer C, which may not be the measured centre, were 2.01 eV too high (62%). Against 46 measured levels of main-group defects in bulk crystals, placed in the middle of such stacks' channels, HSE06 gave a value for 43, and was 0.13 eV off on average (7% of the gap). That missed our marks, but beat predicting no change between like cases. Against 24 measured levels of transition metals placed likewise, HSE06 was 0.18 eV off on average (13% of the gap). That passed our check. Against 9 measured levels in insulators, which are less surely assigned, HSE06 gave a value for 7, and was 0.54 eV off on average (8% of the insulator's calculated gap), mostly too low. That missed our marks, but beat predicting no change between like cases. Against 36 measured valence offsets at insulators, HSE06 was 0.73 eV off on average (36% of their size), mostly too low. That missed our marks, but beat predicting no change between like cases. HSE06's isotropic hyperfine couplings were a median of 22% from 9 measured ones. That missed our marks, but beat predicting no change between like cases."], "members": [{"member": "Sc in place of Hf, 0.0 Å into the amorphous HfO₂ from interface 2, amorphous HfO₂ over amorphous SiO₂ (at Hf21, which was bonded to seven O)", "note": "In HSE06's charge +1 the stack's own anions have bonded to each other (O75–O115), which takes two holes. A level that makes such a bond may be the stack's own, and the search reaches it beside only some defects. ", "HSE06": 0.72, "HISS": 1.16, "TASK": -0.17}, {"member": "Ta in place of Hf, 0.1 Å into the amorphous HfO₂ from interface 2, amorphous HfO₂ over amorphous SiO₂ (at Hf21, which was bonded to seven O)", "note": "In HSE06 these atoms have left their sites in the clean stack, by up to 3.6 Å: in charge +1, 0 and −1, O216; in charge −2 and −3, O170; in charge −4, O170 and O187. The energies and levels of such a charge include that rearrangement. In HSE06's charge −2, −3 and −4 the stack has rebonded well beyond the defect, and an atom over 5 Å away has moved by over 1 Å. Its energy and levels include that rearrangement. In HSE06's charge −2, −3 and −4 the atoms that have moved or rebonded reach nearly or right across the cell, so that form may need its own periodic images. ", "HSE06": 4.16, "HISS": 4.82, "TASK": 3.84, "r²SCAN": 3.4}], "agreement": {"margin": 0.05, "HISS against HSE06": {"on_each_member's_sign": {"agree": 2, "disagree": 0}, "on_each_pair's_order": {"agree": 1, "disagree": 0}, "mean_difference": 0.55, "mean_absolute_difference_as_percent_of_the_mean_size": 22.5, "mean_absolute_difference_in_changes_between_members_as_percent_of_their_mean_size": 6.4}, "TASK against HSE06": {"on_each_member's_sign": {"agree": 1, "disagree": 1}, "on_each_pair's_order": {"agree": 1, "disagree": 0}, "mean_difference": -0.605, "mean_absolute_difference_as_percent_of_the_mean_size": 24.8, "mean_absolute_difference_in_changes_between_members_as_percent_of_their_mean_size": 16.6}}}]}